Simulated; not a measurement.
{"material": "Ru in Ni at 750 K", "family": "solutes at the grain boundaries of a chip's metals", "design": {"metal": "Ni", "solute": "Ru", "kelvin": 750}, "subject": "A solute's segregation to high-angle grain boundaries of a metal", "method": "The DFT code: r²SCAN with PAW at 420 eV and Gaussian smearing of 0.2 eV, extrapolated to none, with spin where the host is Ni, and a starting spin on solutes that may keep one. One solute lies in a cube of 108 atoms, or at one of three high-angle boundaries in a periodic bicrystal of 88 to 100. The learned potential PET-OMat (or PET-MAD, for O and F in Ni) picks up to four sites at each, and DFT relaxes them. The boundaries' widths, the harmonic vibrations and the thermal expansion come from such a potential. White and Coghlan's isotherm combines the sites. Each energy is corrected, from DFT's stress, for the strain that the cell would release if the grain could swell or the boundary widen. The boundary's stiffness is the potential's.", "check_against_measurements": {"summary": "Fourteen pairs, eleven in Cu or Ni and one each in Al, Pt and Nb, were compared with tracer diffusion, Auger spectra, microanalysis and boundary energies (among them Divinski and co-workers' on Ag, Bi, Ge and Ni in Cu), whose methods can differ by 0.3 eV, and by 0.9 for Fe in Cu. The change between two solutes, which was tested only in Cu and Ni, was 0.28 eV off, against 0.46 for predicting no change (in Cu alone, 0.27 against 0.34), with 17 of 18 large changes in the right direction, and our values were on average 0.2 eV too strong, and up to 0.5, or 0.7 for Co in Nb, a metal that isn't offered because one of our boundaries in it is unsound. The measured values were about 0.6 of ours, so the error grows with the strength, and none stronger than −1.1 eV was checked outside Fe. In Fe, which isn't offered, ten pairs did worse than predicting no change (0.55 against 0.35). Six more pairs, whose measurements are probably only bounds, came out 0.2 to 0.7 eV stronger than those, and nothing checks a solute in Ag, the deepest site or the added volume. The clean boundaries' energies, which the reports print, failed a check against hot metals (0.92 J/m² in Cu, against 0.63).", "properties": {"free energy of segregation to the boundaries": {"bar": "missed, with an error in a change of 0.28 eV on the fourteen pairs that we picked after seeing the measurements and before calculating, which is just at the bar and beats the 0.46 of predicting no change, and of 0.47 eV, with 12 of 18 large changes in the right direction, under the rules as first written, where predicting no change gives 0.39", "least_change_taken_as_resolved": "0.55 eV"}}, "failed": {"a clean boundary's energy": "an error in a change of 0.60 in the logarithm, against a bar of 0.30 and 0.50 for predicting no change"}}, "limits": "Three ordered boundaries stand for a polycrystal's. The sites fill independently, so solutes neither attract nor repel one another, beyond their own images 7 to 10 Å away. Whether the solute would dissolve or precipitate isn't tested. A site is set aside if the boundary rebuilds around it and stays so without the solute. In the small cell one grain can slide about 1 Å towards a solute. Such sites are kept, and their number is rough. A solute with no preference comes out near −0.05 eV, since the sites that are counted can make several monolayers. A solute with spin starts from one state in each cell, and no lower one is sought. In test cells of non-magnetic metals, of which only Cu's had a grain boundary, other starts lowered none by more than 0.13 eV, except Co in Au (0.7 eV).", "values": [{"property": "volume that one dissolved atom adds", "value": 4.189, "unit": "Å³"}, {"property": "free energy of segregation to the boundaries", "value": -0.234, "unit": "eV"}, {"property": "segregation energy at the deepest site that was calculated", "value": -0.385, "unit": "eV"}], "free_energy_of_segregation_eV_by_kelvin": {"400": -0.233, "500": -0.232, "600": -0.232, "700": -0.233, "800": -0.235, "900": -0.238}, "report": "Ni is fcc here, with a = 3.478 Å and a bulk modulus of 220 GPa, and is ferromagnetic, with 0.80 µB an atom.\nIn the grain, Ru (in place of one Ni, 12 neighbours at 2.49 Å and the next at 3.49, +1.2 µB) changes the volume by +4.19 Å³, or +40% of one Ni atom's. The learned potential PET-OMat relaxed that cell, and r²SCAN relaxed it further.\nThe energy to move one Ru from the grain to each site, without vibrations, so that a negative one attracts it. The learned potential PET-OMat picked and first relaxed these sites, and r²SCAN in the DFT code relaxed them further wherever its forces asked for that. A site's number names a place in that clean boundary, and is the same for every solute in this metal. Its count can take in other sites that are nearly alike.\n  Σ5(210) tilt, clean 1.42 J/m² at 0 K:\n    -0.38 eV, counted as 7.4 sites/nm² (in place of one Ni, 0.0 Å from site 3, 12 neighbours at 2.57–2.62 Å and the next at 3.45, +1.5 µB)\n    -0.22 eV, counted as 14.8 sites/nm² (in place of one Ni, 0.2 Å from site 2, 11 neighbours at 2.44–2.66 Å and the next at 3.09, +1.4 µB)\n    -0.06 eV, counted as 14.8 sites/nm² (in place of one Ni, 0.0 Å from site 4, with like sites only 2.48 Å apart, 12 neighbours at 2.42–2.59 Å and the next at 3.34, +1.2 µB)\n  Σ9(221) tilt, clean 1.30 J/m² at 0 K:\n    -0.20 eV, counted as 11.0 sites/nm² (in place of one Ni, 0.1 Å from site 3, with like sites only 2.46 Å apart, 12 neighbours at 2.44–2.87 Å and the next at 3.28, +1.3 µB)\n    -0.18 eV, counted as 11.0 sites/nm² (in place of one Ni, 0.2 Å from site 2, with like sites only 2.46 Å apart, 11 neighbours at 2.33–2.73 Å and the next at 3.21, +1.4 µB)\n    -0.08 eV, counted as 11.0 sites/nm² (in place of one Ni, 0.1 Å from site 6, with like sites only 2.45 Å apart, 12 neighbours at 2.47–2.55 Å and the next at 3.41, +1.3 µB)\n  Σ5(100) twist, clean 1.24 J/m² at 0 K:\n    -0.29 eV, counted as 6.6 sites/nm² (in place of one Ni, 0.0 Å from site 2, 12 neighbours at 2.55–2.58 Å and the next at 3.42, +1.6 µB)\n    -0.12 eV, counted as 26.4 sites/nm² (in place of one Ni, 0.1 Å from site 3, with like sites only 2.43 Å apart, 12 neighbours at 2.44–2.56 Å and the next at 3.43, +1.3 µB)\n    -0.11 eV, counted as 26.4 sites/nm² (in place of one Ni, 0.1 Å from site 1, with like sites only 2.27 Å apart, 11 neighbours at 2.31–2.89 Å and the next at 3.30, +1.4 µB)\n    Sites set aside, since the metal stayed rebuilt in the potential once the solute was gone: 1.\nTo the three boundaries together, at 750 K and a quarter of a monolayer, the free energy of segregation is -0.23 eV. It would be -0.26 without the vibrations and thermal expansion, which are the learned potential's, on the structures that it relaxed.", "cells": [{"cell": "clean grain", "dft_version": "0.2.0", "k_mesh": [6, 6, 6], "energy_eV": -631290.782181443, "stress_GPa": [[-0.0694, 0.0, 0.0], [0.0, -0.0694, -0.0], [0.0, -0.0, -0.0694]], "total_site_moment_bohr_magnetons": 86.29, "start_made_by": "the ideal lattice", "start_angstrom": {"symbols": ["Ni", "Ni", "Ni", "Ni", "Ni", "Ni", "Ni", "Ni", "Ni", "Ni", "Ni", "Ni", "Ni", "Ni", "Ni", "Ni", "Ni", "Ni", "Ni", "Ni", "Ni", "Ni", "Ni", "Ni", "Ni", "Ni", "Ni", "Ni", "Ni", "Ni", "Ni", "Ni", "Ni", "Ni", "Ni", "Ni", "Ni", "Ni", "Ni", "Ni", "Ni", "Ni", "Ni", "Ni", "Ni", "Ni", "Ni", "Ni", "Ni", "Ni", "Ni", "Ni", "Ni", "Ni", "Ni", "Ni", "Ni", "Ni", "Ni", "Ni", "Ni", "Ni", "Ni", "Ni", "Ni", "Ni", "Ni", "Ni", "Ni", "Ni", "Ni", "Ni", "Ni", "Ni", "Ni", "Ni", "Ni", "Ni", "Ni", "Ni", "Ni", "Ni", "Ni", "Ni", "Ni", "Ni", "Ni", "Ni", "Ni", "Ni", "Ni", "Ni", "Ni", "Ni", "Ni", "Ni", "Ni", "Ni", "Ni", "Ni", "Ni", "Ni", "Ni", "Ni", "Ni", "Ni", "Ni", "Ni"], "cell": [[10.4352, 0.0, 0.0], [0.0, 10.4352, 0.0], [0.0, 0.0, 10.4352]], "positions": [[0.0, 0.0, 0.0], [0.0, 1.7392, 1.7392], [1.7392, 0.0, 1.7392], [1.7392, 1.7392, 0.0], [0.0, 0.0, 3.4784], [0.0, 1.7392, 5.2176], [1.7392, 0.0, 5.2176], [1.7392, 1.7392, 3.4784], [0.0, 0.0, 6.9568], [0.0, 1.7392, 8.696], [1.7392, 0.0, 8.696], [1.7392, 1.7392, 6.9568], [0.0, 3.4784, 0.0], [0.0, 5.2176, 1.7392], [1.7392, 3.4784, 1.7392], [1.7392, 5.2176, 0.0], [0.0, 3.4784, 3.4784], [0.0, 5.2176, 5.2176], [1.7392, 3.4784, 5.2176], [1.7392, 5.2176, 3.4784], [0.0, 3.4784, 6.9568], [0.0, 5.2176, 8.696], [1.7392, 3.4784, 8.696], [1.7392, 5.2176, 6.9568], [0.0, 6.9568, 0.0], [0.0, 8.696, 1.7392], [1.7392, 6.9568, 1.7392], [1.7392, 8.696, 0.0], [0.0, 6.9568, 3.4784], [0.0, 8.696, 5.2176], [1.7392, 6.9568, 5.2176], [1.7392, 8.696, 3.4784], [0.0, 6.9568, 6.9568], [0.0, 8.696, 8.696], [1.7392, 6.9568, 8.696], [1.7392, 8.696, 6.9568], [3.4784, 0.0, 0.0], [3.4784, 1.7392, 1.7392], [5.2176, 0.0, 1.7392], [5.2176, 1.7392, 0.0], [3.4784, 0.0, 3.4784], [3.4784, 1.7392, 5.2176], [5.2176, 0.0, 5.2176], [5.2176, 1.7392, 3.4784], [3.4784, 0.0, 6.9568], [3.4784, 1.7392, 8.696], [5.2176, 0.0, 8.696], [5.2176, 1.7392, 6.9568], [3.4784, 3.4784, 0.0], [3.4784, 5.2176, 1.7392], [5.2176, 3.4784, 1.7392], [5.2176, 5.2176, 0.0], [3.4784, 3.4784, 3.4784], [3.4784, 5.2176, 5.2176], [5.2176, 3.4784, 5.2176], [5.2176, 5.2176, 3.4784], [3.4784, 3.4784, 6.9568], [3.4784, 5.2176, 8.696], [5.2176, 3.4784, 8.696], [5.2176, 5.2176, 6.9568], [3.4784, 6.9568, 0.0], [3.4784, 8.696, 1.7392], [5.2176, 6.9568, 1.7392], [5.2176, 8.696, 0.0], [3.4784, 6.9568, 3.4784], [3.4784, 8.696, 5.2176], [5.2176, 6.9568, 5.2176], [5.2176, 8.696, 3.4784], [3.4784, 6.9568, 6.9568], [3.4784, 8.696, 8.696], [5.2176, 6.9568, 8.696], [5.2176, 8.696, 6.9568], [6.9568, 0.0, 0.0], [6.9568, 1.7392, 1.7392], [8.696, 0.0, 1.7392], [8.696, 1.7392, 0.0], [6.9568, 0.0, 3.4784], [6.9568, 1.7392, 5.2176], [8.696, 0.0, 5.2176], [8.696, 1.7392, 3.4784], [6.9568, 0.0, 6.9568], [6.9568, 1.7392, 8.696], [8.696, 0.0, 8.696], [8.696, 1.7392, 6.9568], [6.9568, 3.4784, 0.0], [6.9568, 5.2176, 1.7392], [8.696, 3.4784, 1.7392], [8.696, 5.2176, 0.0], [6.9568, 3.4784, 3.4784], [6.9568, 5.2176, 5.2176], [8.696, 3.4784, 5.2176], [8.696, 5.2176, 3.4784], [6.9568, 3.4784, 6.9568], [6.9568, 5.2176, 8.696], [8.696, 3.4784, 8.696], [8.696, 5.2176, 6.9568], [6.9568, 6.9568, 0.0], [6.9568, 8.696, 1.7392], [8.696, 6.9568, 1.7392], [8.696, 8.696, 0.0], [6.9568, 6.9568, 3.4784], [6.9568, 8.696, 5.2176], [8.696, 6.9568, 5.2176], [8.696, 8.696, 3.4784], [6.9568, 6.9568, 6.9568], [6.9568, 8.696, 8.696], [8.696, 6.9568, 8.696], [8.696, 8.696, 6.9568]]}, "relaxed_by_dft_angstrom": {"symbols": ["Ni", "Ni", "Ni", "Ni", "Ni", "Ni", "Ni", "Ni", "Ni", "Ni", "Ni", "Ni", "Ni", "Ni", "Ni", "Ni", "Ni", "Ni", "Ni", "Ni", "Ni", "Ni", "Ni", "Ni", "Ni", "Ni", "Ni", "Ni", "Ni", "Ni", "Ni", "Ni", "Ni", "Ni", "Ni", "Ni", "Ni", "Ni", "Ni", "Ni", "Ni", "Ni", "Ni", "Ni", "Ni", "Ni", "Ni", "Ni", "Ni", "Ni", "Ni", "Ni", "Ni", "Ni", "Ni", "Ni", "Ni", "Ni", "Ni", "Ni", "Ni", "Ni", "Ni", "Ni", "Ni", "Ni", "Ni", "Ni", "Ni", "Ni", "Ni", "Ni", "Ni", "Ni", "Ni", "Ni", "Ni", "Ni", "Ni", "Ni", "Ni", "Ni", "Ni", "Ni", "Ni", "Ni", "Ni", "Ni", "Ni", "Ni", "Ni", "Ni", "Ni", "Ni", "Ni", "Ni", "Ni", "Ni", "Ni", "Ni", "Ni", "Ni", "Ni", "Ni", "Ni", "Ni", "Ni", "Ni"], "cell": [[10.4352, 0.0, 0.0], [0.0, 10.4352, 0.0], [0.0, 0.0, 10.4352]], "positions": [[-0.0, -0.0, -0.0], [-0.0, 1.7392, 1.7392], [1.7392, -0.0, 1.7392], [1.7392, 1.7392, -0.0], [-0.0, -0.0, 3.4784], [-0.0, 1.7392, 5.2176], [1.7392, -0.0, 5.2176], [1.7392, 1.7392, 3.4784], [-0.0, -0.0, 6.9568], [-0.0, 1.7392, 8.696], [1.7392, -0.0, 8.696], [1.7392, 1.7392, 6.9568], [-0.0, 3.4784, -0.0], [-0.0, 5.2176, 1.7392], [1.7392, 3.4784, 1.7392], [1.7392, 5.2176, -0.0], [-0.0, 3.4784, 3.4784], [-0.0, 5.2176, 5.2176], [1.7392, 3.4784, 5.2176], [1.7392, 5.2176, 3.4784], [-0.0, 3.4784, 6.9568], [-0.0, 5.2176, 8.696], [1.7392, 3.4784, 8.696], [1.7392, 5.2176, 6.9568], [-0.0, 6.9568, -0.0], [-0.0, 8.696, 1.7392], [1.7392, 6.9568, 1.7392], [1.7392, 8.696, -0.0], [-0.0, 6.9568, 3.4784], [-0.0, 8.696, 5.2176], [1.7392, 6.9568, 5.2176], [1.7392, 8.696, 3.4784], [-0.0, 6.9568, 6.9568], [-0.0, 8.696, 8.696], [1.7392, 6.9568, 8.696], [1.7392, 8.696, 6.9568], [3.4784, -0.0, -0.0], [3.4784, 1.7392, 1.7392], [5.2176, -0.0, 1.7392], [5.2176, 1.7392, -0.0], [3.4784, -0.0, 3.4784], [3.4784, 1.7392, 5.2176], [5.2176, -0.0, 5.2176], [5.2176, 1.7392, 3.4784], [3.4784, -0.0, 6.9568], [3.4784, 1.7392, 8.696], [5.2176, -0.0, 8.696], [5.2176, 1.7392, 6.9568], [3.4784, 3.4784, -0.0], [3.4784, 5.2176, 1.7392], [5.2176, 3.4784, 1.7392], [5.2176, 5.2176, -0.0], [3.4784, 3.4784, 3.4784], [3.4784, 5.2176, 5.2176], [5.2176, 3.4784, 5.2176], [5.2176, 5.2176, 3.4784], [3.4784, 3.4784, 6.9568], [3.4784, 5.2176, 8.696], [5.2176, 3.4784, 8.696], [5.2176, 5.2176, 6.9568], [3.4784, 6.9568, -0.0], [3.4784, 8.696, 1.7392], [5.2176, 6.9568, 1.7392], [5.2176, 8.696, -0.0], [3.4784, 6.9568, 3.4784], [3.4784, 8.696, 5.2176], [5.2176, 6.9568, 5.2176], [5.2176, 8.696, 3.4784], [3.4784, 6.9568, 6.9568], [3.4784, 8.696, 8.696], [5.2176, 6.9568, 8.696], [5.2176, 8.696, 6.9568], [6.9568, -0.0, -0.0], [6.9568, 1.7392, 1.7392], [8.696, -0.0, 1.7392], [8.696, 1.7392, -0.0], [6.9568, -0.0, 3.4784], [6.9568, 1.7392, 5.2176], [8.696, -0.0, 5.2176], [8.696, 1.7392, 3.4784], [6.9568, -0.0, 6.9568], [6.9568, 1.7392, 8.696], [8.696, -0.0, 8.696], [8.696, 1.7392, 6.9568], [6.9568, 3.4784, -0.0], [6.9568, 5.2176, 1.7392], [8.696, 3.4784, 1.7392], [8.696, 5.2176, -0.0], [6.9568, 3.4784, 3.4784], [6.9568, 5.2176, 5.2176], [8.696, 3.4784, 5.2176], [8.696, 5.2176, 3.4784], [6.9568, 3.4784, 6.9568], [6.9568, 5.2176, 8.696], [8.696, 3.4784, 8.696], [8.696, 5.2176, 6.9568], [6.9568, 6.9568, -0.0], [6.9568, 8.696, 1.7392], [8.696, 6.9568, 1.7392], [8.696, 8.696, -0.0], [6.9568, 6.9568, 3.4784], [6.9568, 8.696, 5.2176], [8.696, 6.9568, 5.2176], [8.696, 8.696, 3.4784], [6.9568, 6.9568, 6.9568], [6.9568, 8.696, 8.696], [8.696, 6.9568, 8.696], [8.696, 8.696, 6.9568]]}}, {"cell": "grain with one Ru", "site": "in place of one Ni, 12 neighbours at 2.49 Å and the next at 3.49, +1.2 µB", "energy_from_the_grain_eV": 0.0, "dft_version": "0.2.0", "k_mesh": [6, 6, 6], "energy_eV": -631335.752030653, "stress_GPa": [[-0.8811, -0.0, -0.0], [-0.0, -0.8811, -0.0], [-0.0, -0.0, -0.8811]], "total_site_moment_bohr_magnetons": 86.63, "start_made_by": "relaxation in the learned potential PET-OMat", "start_angstrom": {"symbols": ["Ru", "Ni", "Ni", "Ni", "Ni", "Ni", "Ni", "Ni", "Ni", "Ni", "Ni", "Ni", "Ni", "Ni", "Ni", "Ni", "Ni", "Ni", "Ni", "Ni", "Ni", "Ni", "Ni", "Ni", "Ni", "Ni", "Ni", "Ni", "Ni", "Ni", "Ni", "Ni", "Ni", "Ni", "Ni", "Ni", "Ni", "Ni", "Ni", "Ni", "Ni", "Ni", "Ni", "Ni", "Ni", "Ni", "Ni", "Ni", "Ni", "Ni", "Ni", "Ni", "Ni", "Ni", "Ni", "Ni", "Ni", "Ni", "Ni", "Ni", "Ni", "Ni", "Ni", "Ni", "Ni", "Ni", "Ni", "Ni", "Ni", "Ni", "Ni", "Ni", "Ni", "Ni", "Ni", "Ni", "Ni", "Ni", "Ni", "Ni", "Ni", "Ni", "Ni", "Ni", "Ni", "Ni", "Ni", "Ni", "Ni", "Ni", "Ni", "Ni", "Ni", "Ni", "Ni", "Ni", "Ni", "Ni", "Ni", "Ni", "Ni", "Ni", "Ni", "Ni", "Ni", "Ni", "Ni", "Ni"], "cell": [[10.4352, 0.0, 0.0], [0.0, 10.4352, 0.0], [0.0, 0.0, 10.4352]], "positions": [[0.001142, 0.002503, 0.005775], [0.001142, 1.757448, 1.76072], [1.756086, 0.002503, 1.76072], [1.756086, 1.757448, 0.005775], [0.001142, 0.002503, 3.492371], [0.001142, 1.743894, 5.223375], [1.742532, 0.002503, 5.223375], [1.742995, 1.744356, 3.48837], [0.001142, 0.002503, 6.95438], [0.001142, 1.757448, 8.68603], [1.756086, 0.002503, 8.68603], [1.742995, 1.744356, 6.95838], [0.001142, 3.489099, 0.005775], [0.001142, 5.220103, 1.747166], [1.742995, 3.485098, 1.747628], [1.742532, 5.220103, 0.005775], [0.001142, 3.49074, 3.494012], [0.001142, 5.220103, 5.223375], [1.742313, 3.482172, 5.223375], [1.742313, 5.220103, 3.485444], [0.001142, 3.49074, 6.952738], [0.001142, 5.220103, 8.699584], [1.742995, 3.485098, 8.699122], [1.742313, 5.220103, 6.961307], [0.001142, 6.951108, 0.005775], [0.001142, 8.682758, 1.76072], [1.742995, 6.955108, 1.747628], [1.756086, 8.682758, 0.005775], [0.001142, 6.949466, 3.494012], [0.001142, 8.696312, 5.223375], [1.742313, 6.958034, 5.223375], [1.742995, 8.69585, 3.48837], [0.001142, 6.949466, 6.952738], [0.001142, 8.682758, 8.68603], [1.742995, 6.955108, 8.699122], [1.742995, 8.69585, 6.95838], [3.487737, 0.002503, 0.005775], [3.483737, 1.744356, 1.747628], [5.218742, 0.002503, 1.747166], [5.218742, 1.743894, 0.005775], [3.489379, 0.002503, 3.494012], [3.48081, 1.743674, 5.223375], [5.218742, 0.002503, 5.223375], [5.218742, 1.743674, 3.485444], [3.489379, 0.002503, 6.952738], [3.483737, 1.744356, 8.699122], [5.218742, 0.002503, 8.699584], [5.218742, 1.743674, 6.961307], [3.489379, 3.49074, 0.005775], [3.48081, 5.220103, 1.746946], [5.218742, 3.482172, 1.746946], [5.218742, 5.220103, 0.005775], [3.481332, 3.482693, 3.485965], [3.480563, 5.220103, 5.223375], [5.218742, 3.481924, 5.223375], [5.218742, 5.220103, 3.485196], [3.481332, 3.482693, 6.960785], [3.48081, 5.220103, 8.699804], [5.218742, 3.482172, 8.699804], [5.218742, 5.220103, 6.961554], [3.489379, 6.949466, 0.005775], [3.483737, 8.69585, 1.747628], [5.218742, 6.958034, 1.746946], [5.218742, 8.696312, 0.005775], [3.481332, 6.957513, 3.485965], [3.48081, 8.696532, 5.223375], [5.218742, 6.958282, 5.223375], [5.218742, 8.696532, 3.485444], [3.481332, 6.957513, 6.960785], [3.483737, 8.69585, 8.699122], [5.218742, 6.958034, 8.699804], [5.218742, 8.696532, 6.961307], [6.949746, 0.002503, 0.005775], [6.953746, 1.744356, 1.747628], [8.681397, 0.002503, 1.76072], [8.681397, 1.757448, 0.005775], [6.948104, 0.002503, 3.494012], [6.956673, 1.743674, 5.223375], [8.694951, 0.002503, 5.223375], [8.694489, 1.744356, 3.48837], [6.948104, 0.002503, 6.952738], [6.953746, 1.744356, 8.699122], [8.681397, 0.002503, 8.68603], [8.694489, 1.744356, 6.95838], [6.948104, 3.49074, 0.005775], [6.956673, 5.220103, 1.746946], [8.694489, 3.485098, 1.747628], [8.694951, 5.220103, 0.005775], [6.956152, 3.482693, 3.485965], [6.95692, 5.220103, 5.223375], [8.69517, 3.482172, 5.223375], [8.69517, 5.220103, 3.485444], [6.956152, 3.482693, 6.960785], [6.956673, 5.220103, 8.699804], [8.694489, 3.485098, 8.699122], [8.69517, 5.220103, 6.961307], [6.948104, 6.949466, 0.005775], [6.953746, 8.69585, 1.747628], [8.694489, 6.955108, 1.747628], [8.681397, 8.682758, 0.005775], [6.956152, 6.957513, 3.485965], [6.956673, 8.696532, 5.223375], [8.69517, 6.958034, 5.223375], [8.694489, 8.69585, 3.48837], [6.956152, 6.957513, 6.960785], [6.953746, 8.69585, 8.699122], [8.694489, 6.955108, 8.699122], [8.694489, 8.69585, 6.95838]]}, "relaxed_by_dft_angstrom": {"symbols": ["Ru", "Ni", "Ni", "Ni", "Ni", "Ni", "Ni", "Ni", "Ni", "Ni", "Ni", "Ni", "Ni", "Ni", "Ni", "Ni", "Ni", "Ni", "Ni", "Ni", "Ni", "Ni", "Ni", "Ni", "Ni", "Ni", "Ni", "Ni", "Ni", "Ni", "Ni", "Ni", "Ni", "Ni", "Ni", "Ni", "Ni", "Ni", "Ni", "Ni", "Ni", "Ni", "Ni", "Ni", "Ni", "Ni", "Ni", "Ni", "Ni", "Ni", "Ni", "Ni", "Ni", "Ni", "Ni", "Ni", "Ni", "Ni", "Ni", "Ni", "Ni", "Ni", "Ni", "Ni", "Ni", "Ni", "Ni", "Ni", "Ni", "Ni", "Ni", "Ni", "Ni", "Ni", "Ni", "Ni", "Ni", "Ni", "Ni", "Ni", "Ni", "Ni", "Ni", "Ni", "Ni", "Ni", "Ni", "Ni", "Ni", "Ni", "Ni", "Ni", "Ni", "Ni", "Ni", "Ni", "Ni", "Ni", "Ni", "Ni", "Ni", "Ni", "Ni", "Ni", "Ni", "Ni", "Ni", "Ni"], "cell": [[10.4352, 0.0, 0.0], [0.0, 10.4352, 0.0], [0.0, 0.0, 10.4352]], "positions": [[0.001142, 0.002503, 0.005775], [0.001142, 1.763913, 1.767185], [1.762551, 0.002503, 1.767185], [1.762551, 1.763913, 0.005775], [0.001142, 0.002503, 3.493806], [0.001142, 1.743627, 5.223375], [1.742266, 0.002503, 5.223375], [1.743019, 1.744381, 3.488656], [0.001142, 0.002503, 6.952944], [0.001142, 1.763913, 8.679565], [1.762551, 0.002503, 8.679565], [1.743019, 1.744381, 6.958094], [0.001142, 3.490534, 0.005775], [0.001142, 5.220103, 1.746899], [1.743019, 3.485384, 1.747653], [1.742266, 5.220103, 0.005775], [0.001142, 3.494469, 3.497741], [0.001142, 5.220103, 5.223375], [1.743393, 3.482109, 5.223375], [1.743393, 5.220103, 3.485381], [0.001142, 3.494469, 6.949009], [0.001142, 5.220103, 8.699851], [1.743019, 3.485384, 8.699098], [1.743393, 5.220103, 6.961369], [0.001142, 6.949672, 0.005775], [0.001142, 8.676293, 1.767185], [1.743019, 6.954822, 1.747653], [1.762551, 8.676293, 0.005775], [0.001142, 6.945737, 3.497741], [0.001142, 8.696579, 5.223375], [1.743393, 6.958097, 5.223375], [1.743019, 8.695825, 3.488656], [0.001142, 6.945737, 6.949009], [0.001142, 8.676293, 8.679565], [1.743019, 6.954822, 8.699098], [1.743019, 8.695825, 6.958094], [3.489173, 0.002503, 0.005775], [3.484023, 1.744381, 1.747653], [5.218742, 0.002503, 1.746899], [5.218742, 1.743627, 0.005775], [3.493108, 0.002503, 3.497741], [3.480748, 1.744754, 5.223375], [5.218742, 0.002503, 5.223375], [5.218742, 1.744754, 3.485381], [3.493108, 0.002503, 6.949009], [3.484023, 1.744381, 8.699098], [5.218742, 0.002503, 8.699851], [5.218742, 1.744754, 6.961369], [3.493108, 3.494469, 0.005775], [3.480748, 5.220103, 1.748026], [5.218742, 3.482109, 1.748026], [5.218742, 5.220103, 0.005775], [3.481347, 3.482708, 3.485981], [3.480903, 5.220103, 5.223375], [5.218742, 3.482264, 5.223375], [5.218742, 5.220103, 3.485536], [3.481347, 3.482708, 6.96077], [3.480748, 5.220103, 8.698724], [5.218742, 3.482109, 8.698724], [5.218742, 5.220103, 6.961214], [3.493108, 6.945737, 0.005775], [3.484023, 8.695825, 1.747653], [5.218742, 6.958097, 1.748026], [5.218742, 8.696579, 0.005775], [3.481347, 6.957498, 3.485981], [3.480748, 8.695452, 5.223375], [5.218742, 6.957942, 5.223375], [5.218742, 8.695452, 3.485381], [3.481347, 6.957498, 6.96077], [3.484023, 8.695825, 8.699098], [5.218742, 6.958097, 8.698724], [5.218742, 8.695452, 6.961369], [6.948311, 0.002503, 0.005775], [6.953461, 1.744381, 1.747653], [8.674932, 0.002503, 1.767185], [8.674932, 1.763913, 0.005775], [6.944376, 0.002503, 3.497741], [6.956735, 1.744754, 5.223375], [8.695218, 0.002503, 5.223375], [8.694464, 1.744381, 3.488656], [6.944376, 0.002503, 6.949009], [6.953461, 1.744381, 8.699098], [8.674932, 0.002503, 8.679565], [8.694464, 1.744381, 6.958094], [6.944376, 3.494469, 0.005775], [6.956735, 5.220103, 1.748026], [8.694464, 3.485384, 1.747653], [8.695218, 5.220103, 0.005775], [6.956136, 3.482708, 3.485981], [6.95658, 5.220103, 5.223375], [8.69409, 3.482109, 5.223375], [8.69409, 5.220103, 3.485381], [6.956136, 3.482708, 6.96077], [6.956735, 5.220103, 8.698724], [8.694464, 3.485384, 8.699098], [8.69409, 5.220103, 6.961369], [6.944376, 6.945737, 0.005775], [6.953461, 8.695825, 1.747653], [8.694464, 6.954822, 1.747653], [8.674932, 8.676293, 0.005775], [6.956136, 6.957498, 3.485981], [6.956735, 8.695452, 5.223375], [8.69409, 6.958097, 5.223375], [8.694464, 8.695825, 3.488656], [6.956136, 6.957498, 6.96077], [6.953461, 8.695825, 8.699098], [8.694464, 6.954822, 8.699098], [8.694464, 8.695825, 6.958094]]}}, {"cell": "clean Σ5(210) tilt boundary", "dft_version": "0.2.0", "k_mesh": [5, 4, 2], "energy_eV": -514375.4687607335, "stress_GPa": [[2.1371, 0.0001, -0.1348], [0.0001, 3.2277, -0.0637], [-0.1348, -0.0637, -0.5934]], "total_site_moment_bohr_magnetons": 72.12, "start_made_by": "relaxation in the learned potential PET-OMat", "start_angstrom": {"symbols": ["Ni", "Ni", "Ni", "Ni", "Ni", "Ni", "Ni", "Ni", "Ni", "Ni", "Ni", "Ni", "Ni", "Ni", "Ni", "Ni", "Ni", "Ni", "Ni", "Ni", "Ni", "Ni", "Ni", "Ni", "Ni", "Ni", "Ni", "Ni", "Ni", "Ni", "Ni", "Ni", "Ni", "Ni", "Ni", "Ni", "Ni", "Ni", "Ni", "Ni", "Ni", "Ni", "Ni", "Ni", "Ni", "Ni", "Ni", "Ni", "Ni", "Ni", "Ni", "Ni", "Ni", "Ni", "Ni", "Ni", "Ni", "Ni", "Ni", "Ni", "Ni", "Ni", "Ni", "Ni", "Ni", "Ni", "Ni", "Ni", "Ni", "Ni", "Ni", "Ni", "Ni", "Ni", "Ni", "Ni", "Ni", "Ni", "Ni", "Ni", "Ni", "Ni", "Ni", "Ni", "Ni", "Ni", "Ni", "Ni"], "cell": [[6.9568, 0.0, 0.0], [0.0, 7.777939, -0.0], [-0.028987, 1.490772, 17.769768]], "positions": [[1.725689, 1.976491, 14.00694], [3.465594, 3.524766, 14.529342], [1.725414, 5.067471, 15.390601], [1.724205, 2.766764, 16.230009], [3.46329, 4.294978, 16.908952], [6.940482, 1.99427, 17.748361], [1.750888, 2.046204, 0.839851], [3.490792, 3.594479, 1.362253], [3.485547, 1.214253, 2.464736], [1.741833, 2.018969, 4.109696], [1.741341, 7.460923, 3.548519], [6.948535, 8.245686, 12.904457], [1.735941, 1.999016, 11.820674], [3.474649, 3.552001, 11.259497], [3.475516, 1.204352, 10.425096], [1.737266, 2.798121, 9.601908], [1.737673, 8.230225, 8.861344], [3.477462, 2.002513, 8.084547], [1.73902, 3.568457, 7.284646], [1.739609, 1.229714, 6.507849], [3.479215, 2.772849, 5.767285], [3.480165, 0.477648, 4.944097], [3.464889, 5.86546, 14.00694], [5.204794, 7.413736, 14.529342], [3.464614, 8.956441, 15.390601], [3.463405, 6.655733, 16.230009], [5.20249, 8.183947, 16.908952], [1.722882, 5.88324, 17.748361], [3.490088, 5.935173, 0.839851], [5.229992, 7.483448, 1.362253], [5.224747, 5.103223, 2.464736], [3.481033, 5.907939, 4.109696], [3.480541, 3.571954, 3.548519], [1.730935, 4.356716, 12.904457], [3.475141, 5.887986, 11.820674], [5.213849, 7.44097, 11.259497], [5.214716, 5.093322, 10.425096], [3.476466, 6.68709, 9.601908], [3.476873, 4.341256, 8.861344], [5.216662, 5.891482, 8.084547], [3.47822, 7.457426, 7.284646], [3.478809, 5.118683, 6.507849], [5.218415, 6.661819, 5.767285], [5.219365, 4.366617, 4.944097], [5.204089, 1.976491, 14.00694], [6.943994, 3.524766, 14.529342], [5.203814, 5.067471, 15.390601], [5.202605, 2.766764, 16.230009], [6.94169, 4.294978, 16.908952], [3.462082, 1.99427, 17.748361], [5.229288, 2.046204, 0.839851], [6.969192, 3.594479, 1.362253], [6.963947, 1.214253, 2.464736], [5.220233, 2.018969, 4.109696], [5.219741, 7.460923, 3.548519], [3.470135, 8.245686, 12.904457], [5.214341, 1.999016, 11.820674], [6.953049, 3.552001, 11.259497], [6.953916, 1.204352, 10.425096], [5.215666, 2.798121, 9.601908], [5.216073, 8.230225, 8.861344], [6.955862, 2.002513, 8.084547], [5.21742, 3.568457, 7.284646], [5.218009, 1.229714, 6.507849], [6.957615, 2.772849, 5.767285], [6.958565, 0.477648, 4.944097], [6.943289, 5.86546, 14.00694], [1.726394, 7.413736, 14.529342], [6.943014, 8.956441, 15.390601], [6.941805, 6.655733, 16.230009], [1.72409, 8.183947, 16.908952], [5.201282, 5.88324, 17.748361], [6.968488, 5.935173, 0.839851], [1.751592, 7.483448, 1.362253], [1.746347, 5.103223, 2.464736], [6.959433, 5.907939, 4.109696], [6.958941, 3.571954, 3.548519], [5.209335, 4.356716, 12.904457], [6.953541, 5.887986, 11.820674], [1.735449, 7.44097, 11.259497], [1.736316, 5.093322, 10.425096], [6.954866, 6.68709, 9.601908], [6.955273, 4.341256, 8.861344], [1.738262, 5.891482, 8.084547], [6.95662, 7.457426, 7.284646], [6.957209, 5.118683, 6.507849], [1.740015, 6.661819, 5.767285], [1.740965, 4.366617, 4.944097]]}, "relaxed_by_dft_angstrom": {"symbols": ["Ni", "Ni", "Ni", "Ni", "Ni", "Ni", "Ni", "Ni", "Ni", "Ni", "Ni", "Ni", "Ni", "Ni", "Ni", "Ni", "Ni", "Ni", "Ni", "Ni", "Ni", "Ni", "Ni", "Ni", "Ni", "Ni", "Ni", "Ni", "Ni", "Ni", "Ni", "Ni", "Ni", "Ni", "Ni", "Ni", "Ni", "Ni", "Ni", "Ni", "Ni", "Ni", "Ni", "Ni", "Ni", "Ni", "Ni", "Ni", "Ni", "Ni", "Ni", "Ni", "Ni", "Ni", "Ni", "Ni", "Ni", "Ni", "Ni", "Ni", "Ni", "Ni", "Ni", "Ni", "Ni", "Ni", "Ni", "Ni", "Ni", "Ni", "Ni", "Ni", "Ni", "Ni", "Ni", "Ni", "Ni", "Ni", "Ni", "Ni", "Ni", "Ni", "Ni", "Ni", "Ni", "Ni", "Ni", "Ni"], "cell": [[6.9568, 0.0, 0.0], [0.0, 7.777939, 0.0], [-0.028987, 1.490772, 17.769768]], "positions": [[1.725985, 1.972552, 14.000252], [3.465675, 3.532944, 14.53777], [1.725301, 5.07047, 15.395501], [1.724402, 2.764962, 16.223142], [3.463093, 4.296779, 16.915819], [6.940594, 1.991271, 17.74346], [1.750807, 2.038026, 0.831423], [3.490496, 3.598417, 1.368941], [3.485881, 1.221099, 2.466996], [1.742325, 2.009432, 4.12137], [1.741879, 7.462393, 3.549347], [6.948201, 8.238841, 12.902197], [1.735403, 1.997546, 11.819846], [3.474157, 3.561537, 11.247823], [3.475233, 1.210341, 10.416541], [1.736974, 2.797215, 9.600503], [1.737571, 8.229402, 8.856808], [3.477402, 2.004237, 8.085435], [1.739079, 3.566733, 7.283758], [1.739711, 1.230537, 6.512385], [3.479508, 2.773755, 5.76869], [3.480449, 0.471659, 4.952652], [3.465185, 5.861522, 14.000252], [5.204875, 7.421913, 14.53777], [3.464501, 8.95944, 15.395501], [3.463602, 6.653932, 16.223142], [5.202293, 8.185749, 16.915819], [1.722994, 5.880241, 17.74346], [3.490007, 5.926995, 0.831423], [5.229696, 7.487387, 1.368941], [5.225081, 5.110068, 2.466996], [3.481525, 5.898402, 4.12137], [3.481079, 3.573424, 3.549347], [1.730601, 4.349871, 12.902197], [3.474603, 5.886515, 11.819846], [5.213357, 7.450507, 11.247823], [5.214433, 5.09931, 10.416541], [3.476174, 6.686184, 9.600503], [3.476771, 4.340433, 8.856808], [5.216602, 5.893207, 8.085435], [3.478279, 7.455702, 7.283758], [3.478911, 5.119506, 6.512385], [5.218708, 6.662724, 5.76869], [5.219649, 4.360629, 4.952652], [5.204385, 1.972552, 14.000252], [6.944075, 3.532944, 14.53777], [5.203701, 5.07047, 15.395501], [5.202802, 2.764962, 16.223142], [6.941493, 4.296779, 16.915819], [3.462194, 1.991271, 17.74346], [5.229207, 2.038026, 0.831423], [6.968896, 3.598417, 1.368941], [6.964281, 1.221099, 2.466996], [5.220725, 2.009432, 4.12137], [5.220279, 7.462393, 3.549347], [3.469801, 8.238841, 12.902197], [5.213803, 1.997546, 11.819846], [6.952557, 3.561537, 11.247823], [6.953633, 1.210341, 10.416541], [5.215374, 2.797215, 9.600503], [5.215971, 8.229402, 8.856808], [6.955802, 2.004237, 8.085435], [5.217479, 3.566733, 7.283758], [5.218111, 1.230537, 6.512385], [6.957908, 2.773755, 5.76869], [6.958849, 0.471659, 4.952652], [6.943585, 5.861522, 14.000252], [1.726475, 7.421913, 14.53777], [6.942901, 8.95944, 15.395501], [6.942002, 6.653932, 16.223142], [1.723893, 8.185749, 16.915819], [5.201394, 5.880241, 17.74346], [6.968407, 5.926995, 0.831423], [1.751296, 7.487387, 1.368941], [1.746681, 5.110068, 2.466996], [6.959925, 5.898402, 4.12137], [6.959479, 3.573424, 3.549347], [5.209001, 4.349871, 12.902197], [6.953003, 5.886515, 11.819846], [1.734957, 7.450507, 11.247823], [1.736033, 5.09931, 10.416541], [6.954574, 6.686184, 9.600503], [6.955171, 4.340433, 8.856808], [1.738202, 5.893207, 8.085435], [6.956679, 7.455702, 7.283758], [6.957311, 5.119506, 6.512385], [1.740308, 6.662724, 5.76869], [1.741249, 4.360629, 4.952652]]}}, {"cell": "Σ5(210) tilt boundary with one Ru", "site": "in place of one Ni, 0.0 Å from site 3, 12 neighbours at 2.57–2.62 Å and the next at 3.45, +1.5 µB", "energy_from_the_grain_eV": -0.385, "dft_version": "0.2.0", "k_mesh": [5, 4, 2], "energy_eV": -514420.82690991525, "stress_GPa": [[1.5049, 0.0001, -0.1409], [0.0001, 2.711, -0.0883], [-0.1409, -0.0883, -1.4118]], "total_site_moment_bohr_magnetons": 72.85, "start_made_by": "relaxation in the learned potential PET-OMat", "start_angstrom": {"symbols": ["Ni", "Ni", "Ni", "Ni", "Ni", "Ni", "Ni", "Ni", "Ni", "Ni", "Ni", "Ni", "Ni", "Ni", "Ni", "Ni", "Ni", "Ni", "Ni", "Ni", "Ni", "Ni", "Ni", "Ni", "Ni", "Ni", "Ni", "Ni", "Ni", "Ni", "Ni", "Ni", "Ni", "Ni", "Ni", "Ni", "Ni", "Ni", "Ni", "Ni", "Ni", "Ni", "Ni", "Ni", "Ni", "Ni", "Ni", "Ni", "Ni", "Ni", "Ni", "Ni", "Ni", "Ni", "Ni", "Ru", "Ni", "Ni", "Ni", "Ni", "Ni", "Ni", "Ni", "Ni", "Ni", "Ni", "Ni", "Ni", "Ni", "Ni", "Ni", "Ni", "Ni", "Ni", "Ni", "Ni", "Ni", "Ni", "Ni", "Ni", "Ni", "Ni", "Ni", "Ni", "Ni", "Ni", "Ni", "Ni"], "cell": [[6.9568, 0.0, 0.0], [0.0, 7.777939, 0.0], [-0.028987, 1.490772, 17.769768]], "positions": [[1.708073, 1.988594, 14.017476], [3.466086, 3.531372, 14.539366], [1.729956, 5.079297, 15.408744], [1.72686, 2.773679, 16.237436], [3.463874, 4.303546, 16.924772], [6.941253, 2.003037, 17.760461], [1.751163, 2.048122, 0.845949], [3.490395, 3.606957, 1.376668], [3.485037, 1.226248, 2.480317], [1.740712, 2.009464, 4.124592], [1.741198, 7.46056, 3.557497], [6.949229, 8.234124, 12.90879], [1.716455, 2.003182, 11.813898], [3.474203, 3.549539, 11.259853], [3.474878, 1.205653, 10.406363], [1.738845, 2.794054, 9.598349], [1.737708, 8.225803, 8.847724], [3.477256, 2.003477, 8.075636], [1.739625, 3.563191, 7.283233], [1.739343, 1.229233, 6.510156], [3.479243, 2.773425, 5.7661], [3.479844, 0.471158, 4.955708], [3.465083, 5.87575, 14.013669], [5.225234, 7.429427, 14.573231], [3.464972, 8.965225, 15.417456], [3.464373, 6.660697, 16.241749], [5.201889, 8.193843, 16.937592], [1.727094, 5.887728, 17.758151], [3.490544, 5.938259, 0.849106], [5.230007, 7.499759, 1.381453], [5.224575, 5.112229, 2.476212], [3.481218, 5.897771, 4.125889], [3.480071, 3.572677, 3.553969], [1.727609, 4.350858, 12.908], [3.474095, 5.888264, 11.816762], [5.230553, 7.447875, 11.228123], [5.2097, 5.097278, 10.414355], [3.475915, 6.680905, 9.593899], [3.476633, 4.334369, 8.858602], [5.212673, 5.887072, 8.082039], [3.477961, 7.45367, 7.281585], [3.4787, 5.11622, 6.51318], [5.218464, 6.660099, 5.771531], [5.219571, 4.360032, 4.955162], [5.223251, 1.98949, 14.017626], [6.944624, 3.556542, 14.561943], [5.199966, 5.079262, 15.408456], [5.201768, 2.773719, 16.237726], [6.942086, 4.303884, 16.928526], [3.462811, 2.00557, 17.764768], [5.229461, 2.048145, 0.84637], [6.969308, 3.609676, 1.376042], [6.964729, 1.224554, 2.476358], [5.221295, 2.009512, 4.12409], [5.21907, 7.461087, 3.557477], [3.468544, 8.248303, 12.9095], [5.231506, 2.002634, 11.814256], [6.952348, 3.575269, 11.235694], [6.953352, 1.209408, 10.40075], [5.21279, 2.794169, 9.598817], [5.215321, 8.225576, 8.848235], [6.955456, 2.002655, 8.08052], [5.216299, 3.563267, 7.283413], [5.217868, 1.22906, 6.510103], [6.957487, 2.77269, 5.769821], [6.958485, 0.470615, 4.955594], [6.943883, 5.870712, 14.009962], [1.707067, 7.429146, 14.574008], [6.943349, 8.970395, 15.424329], [6.942365, 6.654075, 16.250997], [1.725485, 8.193721, 16.937597], [5.198561, 5.887376, 17.758293], [6.968504, 5.937338, 0.848071], [1.751403, 7.499569, 1.381259], [1.746731, 5.112876, 2.476715], [6.959274, 5.897976, 4.125254], [6.958614, 3.572788, 3.553812], [5.212217, 4.350538, 12.908016], [6.952774, 5.885385, 11.820294], [1.717314, 7.447522, 11.226433], [1.740676, 5.096477, 10.414438], [6.954054, 6.673566, 9.585333], [6.955014, 4.335466, 8.855101], [1.741442, 5.886871, 8.082079], [6.9563, 7.452625, 7.282262], [6.956889, 5.116735, 6.51387], [1.739879, 6.66009, 5.771652], [1.740444, 4.3603, 4.955198]]}, "relaxed_by_dft_angstrom": {"symbols": ["Ni", "Ni", "Ni", "Ni", "Ni", "Ni", "Ni", "Ni", "Ni", "Ni", "Ni", "Ni", "Ni", "Ni", "Ni", "Ni", "Ni", "Ni", "Ni", "Ni", "Ni", "Ni", "Ni", "Ni", "Ni", "Ni", "Ni", "Ni", "Ni", "Ni", "Ni", "Ni", "Ni", "Ni", "Ni", "Ni", "Ni", "Ni", "Ni", "Ni", "Ni", "Ni", "Ni", "Ni", "Ni", "Ni", "Ni", "Ni", "Ni", "Ni", "Ni", "Ni", "Ni", "Ni", "Ni", "Ru", "Ni", "Ni", "Ni", "Ni", "Ni", "Ni", "Ni", "Ni", "Ni", "Ni", "Ni", "Ni", "Ni", "Ni", "Ni", "Ni", "Ni", "Ni", "Ni", "Ni", "Ni", "Ni", "Ni", "Ni", "Ni", "Ni", "Ni", "Ni", "Ni", "Ni", "Ni", "Ni"], "cell": [[6.9568, 0.0, 0.0], [0.0, 7.777939, 0.0], [-0.028987, 1.490772, 17.769768]], "positions": [[1.698994, 1.986457, 14.021588], [3.466052, 3.523707, 14.5382], [1.730734, 5.077006, 15.407274], [1.727648, 2.77451, 16.241502], [3.463418, 4.302916, 16.924497], [6.940861, 2.003256, 17.761699], [1.750862, 2.04779, 0.849832], [3.490784, 3.605642, 1.377087], [3.485902, 1.227077, 2.478884], [1.741217, 2.014588, 4.122213], [1.741808, 7.465567, 3.557964], [6.948299, 8.229623, 12.908625], [1.706363, 2.002396, 11.813798], [3.473834, 3.541553, 11.259377], [3.474918, 1.210156, 10.405558], [1.740474, 2.794571, 9.597201], [1.738157, 8.228606, 8.844419], [3.477081, 2.006643, 8.070443], [1.738691, 3.565698, 7.281396], [1.738775, 1.231147, 6.50831], [3.479271, 2.776798, 5.764966], [3.480197, 0.475618, 4.954213], [3.465345, 5.873241, 14.013674], [5.225188, 7.420254, 14.588149], [3.464882, 8.970652, 15.420954], [3.463854, 6.659083, 16.243155], [5.20138, 8.195211, 16.940465], [1.726693, 5.886875, 17.758706], [3.490202, 5.937855, 0.851431], [5.230785, 7.497373, 1.382829], [5.223803, 5.111959, 2.476654], [3.481304, 5.902996, 4.123869], [3.480893, 3.577329, 3.554764], [1.723096, 4.345358, 12.908033], [3.474397, 5.883969, 11.816525], [5.230186, 7.440032, 11.212944], [5.208968, 5.094571, 10.415613], [3.475907, 6.680338, 9.593804], [3.476397, 4.335151, 8.857601], [5.212446, 5.888607, 8.081679], [3.477925, 7.455691, 7.28028], [3.47859, 5.119042, 6.511405], [5.218573, 6.662729, 5.77033], [5.220183, 4.364426, 4.953188], [5.232577, 1.986802, 14.021832], [6.944438, 3.554187, 14.565724], [5.198916, 5.07698, 15.407269], [5.200172, 2.774557, 16.241615], [6.941822, 4.304962, 16.929868], [3.462414, 2.006382, 17.770409], [5.229577, 2.047788, 0.849761], [6.969108, 3.606523, 1.377903], [6.964301, 1.226578, 2.47589], [5.221511, 2.014587, 4.122295], [5.219846, 7.465524, 3.557938], [3.469785, 8.254898, 12.911924], [5.241596, 2.001981, 11.81412], [6.952193, 3.573292, 11.229733], [6.95312, 1.204807, 10.398771], [5.211144, 2.794511, 9.597311], [5.214657, 8.22861, 8.844448], [6.955477, 2.004482, 8.081068], [5.217235, 3.565668, 7.281431], [5.21846, 1.231135, 6.508338], [6.957634, 2.775687, 5.769595], [6.95858, 0.475119, 4.95429], [6.944001, 5.865485, 14.010932], [1.706907, 7.420504, 14.587564], [6.943386, 8.965698, 15.428293], [6.94245, 6.653313, 16.256431], [1.725545, 8.195246, 16.940427], [5.198253, 5.886917, 17.758692], [6.96865, 5.935016, 0.852259], [1.750706, 7.497381, 1.382846], [1.747974, 5.111875, 2.476648], [6.959746, 5.90276, 4.121875], [6.959265, 3.57699, 3.554729], [5.216598, 4.345398, 12.907795], [6.952622, 5.881868, 11.820216], [1.717405, 7.439865, 11.212266], [1.7408, 5.094572, 10.415646], [6.954068, 6.67277, 9.580595], [6.954822, 4.337435, 8.852005], [1.741663, 5.888639, 8.081737], [6.956362, 7.453852, 7.279281], [6.95703, 5.11855, 6.511519], [1.73984, 6.662714, 5.770315], [1.740241, 4.364378, 4.953162]]}}, {"cell": "Σ5(210) tilt boundary with one Ru", "site": "in place of one Ni, 0.2 Å from site 2, 11 neighbours at 2.44–2.66 Å and the next at 3.09, +1.4 µB", "energy_from_the_grain_eV": -0.223, "dft_version": "0.2.0", "k_mesh": [5, 4, 2], "energy_eV": -514420.671024113, "stress_GPa": [[1.2924, -0.0008, -0.1386], [-0.0008, 2.3497, -0.3012], [-0.1386, -0.3012, -0.9414]], "total_site_moment_bohr_magnetons": 72.9, "start_made_by": "relaxation in the learned potential PET-OMat", "start_angstrom": {"symbols": ["Ni", "Ni", "Ni", "Ni", "Ni", "Ni", "Ni", "Ni", "Ni", "Ni", "Ni", "Ni", "Ni", "Ni", "Ni", "Ni", "Ni", "Ni", "Ni", "Ni", "Ni", "Ni", "Ni", "Ni", "Ni", "Ni", "Ni", "Ni", "Ni", "Ni", "Ni", "Ru", "Ni", "Ni", "Ni", "Ni", "Ni", "Ni", "Ni", "Ni", "Ni", "Ni", "Ni", "Ni", "Ni", "Ni", "Ni", "Ni", "Ni", "Ni", "Ni", "Ni", "Ni", "Ni", "Ni", "Ni", "Ni", "Ni", "Ni", "Ni", "Ni", "Ni", "Ni", "Ni", "Ni", "Ni", "Ni", "Ni", "Ni", "Ni", "Ni", "Ni", "Ni", "Ni", "Ni", "Ni", "Ni", "Ni", "Ni", "Ni", "Ni", "Ni", "Ni", "Ni", "Ni", "Ni", "Ni", "Ni"], "cell": [[6.9568, 0.0, 0.0], [0.0, 7.777939, 0.0], [-0.028987, 1.490772, 17.769768]], "positions": [[1.725221, 1.947721, 14.007452], [3.465535, 3.511212, 14.533337], [1.726781, 5.047527, 15.398304], [1.727356, 2.740466, 16.223466], [3.4634, 4.271635, 16.914417], [6.940891, 1.972223, 17.743151], [1.763789, 2.009375, 0.822332], [3.490406, 3.568798, 1.37302], [3.485661, 1.180597, 2.471755], [1.732734, 2.031218, 4.145828], [1.678659, 7.520072, 3.55449], [6.948242, 8.237181, 12.910723], [1.733718, 2.01618, 11.82969], [3.474528, 3.578053, 11.259367], [3.475331, 1.229206, 10.430392], [1.737641, 2.820002, 9.611451], [1.740701, 8.251707, 8.874298], [3.477459, 2.029615, 8.103425], [1.742151, 3.594616, 7.295297], [1.748003, 1.255689, 6.536418], [3.479658, 2.802733, 5.790669], [3.480411, 0.504343, 4.958885], [3.464476, 5.842586, 14.008662], [5.205201, 7.399734, 14.539007], [3.464663, 8.93492, 15.399234], [3.463806, 6.632188, 16.23452], [5.198175, 8.161162, 16.920141], [1.725084, 5.853973, 17.744723], [3.48935, 5.90241, 0.883096], [5.241306, 7.460307, 1.374393], [5.281206, 5.083091, 2.4497], [3.481142, 5.942407, 3.989233], [3.480101, 3.542657, 3.552295], [1.729973, 4.350334, 12.907693], [3.474894, 5.902976, 11.830152], [5.213641, 7.46684, 11.257153], [5.213606, 5.119317, 10.423242], [3.47598, 6.705539, 9.611328], [3.47677, 4.364538, 8.866369], [5.213285, 5.918409, 8.090176], [3.478165, 7.480561, 7.295475], [3.478754, 5.15575, 6.493448], [5.221445, 6.69197, 5.77671], [5.223297, 4.371946, 4.961125], [5.204794, 1.948437, 14.007368], [6.944452, 3.509877, 14.534283], [5.202129, 5.047599, 15.397655], [5.200211, 2.740447, 16.223562], [6.941444, 4.271667, 16.909486], [3.462321, 1.958095, 17.748086], [5.216066, 2.009384, 0.822494], [6.968501, 3.552991, 1.359579], [6.964253, 1.265982, 2.457757], [5.229522, 2.031458, 4.144734], [5.282994, 7.519698, 3.554096], [3.469638, 8.238511, 12.910561], [5.215508, 2.015375, 11.829507], [6.952441, 3.5798, 11.252873], [6.954032, 1.228831, 10.427552], [5.214702, 2.819971, 9.611443], [5.212932, 8.251615, 8.874346], [6.955807, 2.028081, 8.100045], [5.214375, 3.5948, 7.295309], [5.209652, 1.255649, 6.536487], [6.957436, 2.79569, 5.792636], [6.95837, 0.50594, 5.000681], [6.943703, 5.837572, 14.005947], [1.726119, 7.399858, 14.540005], [6.942761, 8.936911, 15.402932], [6.942176, 6.629947, 16.220701], [1.7284, 8.161162, 16.920516], [5.199579, 5.85418, 17.744697], [6.968383, 5.898342, 0.804557], [1.739212, 7.460243, 1.374971], [1.690214, 5.081869, 2.449956], [6.960044, 5.908776, 4.145484], [6.959315, 3.579658, 3.556701], [5.209558, 4.350521, 12.907945], [6.952742, 5.9031, 11.827972], [1.734873, 7.46687, 11.257789], [1.737403, 5.119234, 10.423699], [6.954775, 6.705531, 9.610654], [6.955293, 4.363575, 8.866635], [1.741502, 5.918181, 8.090037], [6.956588, 7.483333, 7.310015], [6.957144, 5.144598, 6.525496], [1.737307, 6.691896, 5.776609], [1.736969, 4.371309, 4.96198]]}, "relaxed_by_dft_angstrom": {"symbols": ["Ni", "Ni", "Ni", "Ni", "Ni", "Ni", "Ni", "Ni", "Ni", "Ni", "Ni", "Ni", "Ni", "Ni", "Ni", "Ni", "Ni", "Ni", "Ni", "Ni", "Ni", "Ni", "Ni", "Ni", "Ni", "Ni", "Ni", "Ni", "Ni", "Ni", "Ni", "Ru", "Ni", "Ni", "Ni", "Ni", "Ni", "Ni", "Ni", "Ni", "Ni", "Ni", "Ni", "Ni", "Ni", "Ni", "Ni", "Ni", "Ni", "Ni", "Ni", "Ni", "Ni", "Ni", "Ni", "Ni", "Ni", "Ni", "Ni", "Ni", "Ni", "Ni", "Ni", "Ni", "Ni", "Ni", "Ni", "Ni", "Ni", "Ni", "Ni", "Ni", "Ni", "Ni", "Ni", "Ni", "Ni", "Ni", "Ni", "Ni", "Ni", "Ni", "Ni", "Ni", "Ni", "Ni", "Ni", "Ni"], "cell": [[6.9568, 0.0, 0.0], [0.0, 7.777939, 0.0], [-0.028987, 1.490772, 17.769768]], "positions": [[1.725255, 1.952141, 14.008821], [3.465558, 3.513787, 14.534723], [1.726356, 5.047829, 15.397516], [1.725783, 2.739609, 16.226497], [3.462787, 4.271275, 16.916275], [6.940539, 1.968784, 17.748714], [1.761727, 2.008404, 0.823732], [3.490501, 3.561965, 1.376416], [3.486048, 1.178706, 2.468517], [1.729807, 2.035589, 4.140655], [1.665113, 7.530997, 3.55845], [6.948053, 8.237102, 12.911245], [1.733961, 2.0127, 11.830622], [3.474143, 3.574421, 11.259058], [3.475308, 1.226035, 10.430984], [1.737315, 2.818865, 9.611959], [1.738836, 8.251278, 8.873984], [3.477438, 2.030795, 8.104819], [1.742854, 3.595975, 7.295988], [1.748678, 1.257751, 6.535071], [3.479439, 2.802543, 5.7905], [3.480548, 0.51379, 4.955646], [3.465131, 5.845207, 14.009078], [5.205251, 7.402152, 14.539034], [3.464272, 8.93598, 15.398324], [3.463176, 6.63068, 16.234239], [5.196595, 8.160921, 16.919173], [1.724042, 5.85286, 17.745568], [3.489652, 5.897525, 0.873457], [5.236558, 7.454823, 1.378139], [5.291127, 5.075234, 2.432094], [3.482257, 5.955276, 3.963271], [3.480914, 3.531629, 3.552783], [1.730837, 4.350535, 12.907661], [3.47462, 5.899757, 11.829786], [5.213513, 7.462973, 11.258734], [5.214831, 5.116457, 10.425341], [3.47625, 6.704523, 9.611513], [3.47681, 4.363198, 8.871938], [5.212233, 5.917173, 8.091473], [3.478324, 7.483979, 7.296943], [3.479156, 5.156769, 6.496686], [5.222714, 6.69507, 5.779628], [5.219965, 4.372496, 4.963601], [5.204901, 1.952012, 14.008869], [6.943924, 3.512429, 14.533935], [5.2023, 5.047803, 15.397578], [5.200939, 2.739571, 16.226481], [6.941375, 4.269388, 16.908659], [3.461808, 1.958833, 17.748643], [5.217744, 2.00842, 0.823141], [6.968085, 3.55089, 1.359836], [6.963825, 1.263541, 2.453155], [5.233019, 2.035791, 4.140478], [5.297627, 7.531463, 3.558208], [3.469665, 8.238391, 12.909652], [5.215433, 2.012834, 11.830669], [6.952643, 3.575571, 11.255547], [6.953652, 1.226912, 10.429044], [5.215133, 2.818896, 9.611974], [5.214764, 8.251309, 8.873988], [6.955844, 2.028813, 8.100395], [5.213817, 3.595885, 7.29597], [5.209266, 1.257819, 6.535024], [6.958015, 2.796481, 5.792353], [6.958938, 0.50979, 5.007259], [6.943408, 5.840813, 14.007545], [1.725803, 7.402141, 14.538946], [6.942789, 8.937372, 15.403748], [6.941855, 6.629941, 16.222733], [1.729119, 8.160865, 16.919451], [5.199712, 5.853037, 17.745134], [6.968066, 5.897962, 0.804465], [1.744032, 7.454437, 1.378747], [1.680242, 5.074161, 2.432214], [6.959831, 5.909264, 4.148085], [6.959909, 3.590273, 3.559885], [5.208527, 4.350503, 12.907629], [6.953159, 5.901295, 11.829182], [1.734842, 7.462982, 11.258595], [1.735761, 5.116452, 10.425265], [6.954577, 6.70393, 9.611684], [6.955223, 4.363228, 8.867058], [1.742724, 5.917209, 8.091401], [6.956724, 7.484052, 7.313323], [6.957344, 5.144438, 6.524071], [1.736589, 6.694906, 5.77944], [1.741009, 4.372685, 4.963766]]}}, {"cell": "Σ5(210) tilt boundary with one Ru", "site": "in place of one Ni, 0.0 Å from site 4, with like sites only 2.48 Å apart, 12 neighbours at 2.42–2.59 Å and the next at 3.34, +1.2 µB", "energy_from_the_grain_eV": -0.06, "dft_version": "0.2.0", "k_mesh": [5, 4, 2], "energy_eV": -514420.50278336194, "stress_GPa": [[1.1976, -0.0005, -0.1328], [-0.0005, 2.3438, -0.0569], [-0.1328, -0.0569, -1.3411]], "total_site_moment_bohr_magnetons": 72.46, "start_made_by": "relaxation in the learned potential PET-OMat", "start_angstrom": {"symbols": ["Ni", "Ni", "Ru", "Ni", "Ni", "Ni", "Ni", "Ni", "Ni", "Ni", "Ni", "Ni", "Ni", "Ni", "Ni", "Ni", "Ni", "Ni", "Ni", "Ni", "Ni", "Ni", "Ni", "Ni", "Ni", "Ni", "Ni", "Ni", "Ni", "Ni", "Ni", "Ni", "Ni", "Ni", "Ni", "Ni", "Ni", "Ni", "Ni", "Ni", "Ni", "Ni", "Ni", "Ni", "Ni", "Ni", "Ni", "Ni", "Ni", "Ni", "Ni", "Ni", "Ni", "Ni", "Ni", "Ni", "Ni", "Ni", "Ni", "Ni", "Ni", "Ni", "Ni", "Ni", "Ni", "Ni", "Ni", "Ni", "Ni", "Ni", "Ni", "Ni", "Ni", "Ni", "Ni", "Ni", "Ni", "Ni", "Ni", "Ni", "Ni", "Ni", "Ni", "Ni", "Ni", "Ni", "Ni", "Ni"], "cell": [[6.9568, 0.0, 0.0], [0.0, 7.777939, 0.0], [-0.028987, 1.490772, 17.769768]], "positions": [[1.726025, 2.01457, 14.003489], [3.493221, 3.538119, 14.53135], [1.72489, 5.082631, 15.361781], [1.724714, 2.762754, 16.249676], [3.47988, 4.295375, 16.940353], [6.941368, 1.997785, 17.763927], [1.750652, 2.040957, 0.858432], [3.49144, 3.603037, 1.385142], [3.479378, 1.218178, 2.485719], [1.741652, 2.009965, 4.132998], [1.741511, 7.462, 3.558715], [6.945688, 8.243873, 12.903612], [1.734966, 1.990116, 11.824204], [3.471574, 3.556671, 11.244987], [3.4758, 1.206868, 10.418729], [1.736912, 2.792327, 9.60378], [1.73738, 8.227964, 8.858732], [3.477627, 2.00113, 8.08976], [1.738894, 3.563872, 7.289121], [1.739309, 1.229882, 6.518574], [3.479803, 2.772485, 5.776654], [3.479383, 0.472208, 4.961264], [3.525059, 5.898068, 13.972664], [5.204992, 7.45728, 14.584033], [3.456031, 8.97457, 15.408151], [3.473214, 6.669023, 16.233136], [5.20248, 8.206283, 16.941056], [1.723219, 5.87952, 17.761234], [3.490462, 5.929907, 0.841802], [5.229524, 7.489783, 1.386685], [5.224414, 5.111742, 2.481106], [3.482081, 5.899052, 4.131286], [3.47882, 3.573979, 3.561418], [1.730651, 4.36631, 12.88271], [3.472465, 5.880092, 11.798301], [5.213658, 7.446694, 11.249141], [5.21432, 5.095638, 10.407254], [3.475845, 6.686099, 9.595305], [3.476766, 4.337023, 8.85619], [5.216434, 5.891768, 8.085551], [3.477987, 7.45504, 7.286207], [3.478917, 5.118126, 6.517118], [5.218522, 6.661674, 5.776027], [5.219161, 4.360068, 4.960795], [5.204981, 1.957018, 14.000942], [6.917458, 3.53844, 14.531227], [5.204483, 5.078154, 15.414385], [5.203474, 2.764871, 16.232813], [6.925737, 4.295125, 16.941203], [3.462564, 1.998408, 17.763567], [5.22964, 2.037343, 0.873288], [6.967937, 3.603531, 1.385865], [6.970169, 1.217005, 2.485639], [5.220399, 2.010697, 4.127337], [5.218876, 7.463411, 3.563171], [3.472954, 8.243538, 12.903173], [5.213369, 1.995358, 11.821683], [6.955127, 3.556718, 11.243932], [6.953083, 1.20686, 10.418822], [5.214958, 2.79322, 9.603092], [5.215835, 8.227482, 8.858872], [6.955209, 2.001377, 8.090045], [5.217122, 3.564584, 7.288433], [5.217944, 1.22952, 6.51706], [6.956913, 2.7724, 5.776929], [6.958995, 0.472071, 4.960679], [6.88367, 5.898712, 13.972127], [1.726784, 7.448551, 14.518494], [6.952098, 8.974515, 15.408782], [6.933496, 6.669043, 16.233304], [1.724762, 8.181164, 16.927196], [5.201931, 5.888363, 17.760784], [6.968519, 5.930291, 0.84204], [1.751851, 7.486316, 1.378603], [1.746421, 5.116653, 2.488542], [6.958453, 5.89947, 4.130627], [6.959924, 3.574371, 3.561753], [5.209121, 4.339057, 12.885072], [6.954552, 5.879611, 11.798476], [1.734719, 7.447972, 11.247827], [1.736195, 5.097272, 10.403303], [6.954525, 6.686005, 9.595552], [6.95501, 4.33709, 8.856126], [1.737853, 5.892165, 8.083018], [6.956349, 7.455253, 7.286182], [6.956822, 5.118246, 6.516691], [1.739918, 6.662407, 5.774036], [1.74094, 4.360186, 4.962989]]}, "relaxed_by_dft_angstrom": {"symbols": ["Ni", "Ni", "Ru", "Ni", "Ni", "Ni", "Ni", "Ni", "Ni", "Ni", "Ni", "Ni", "Ni", "Ni", "Ni", "Ni", "Ni", "Ni", "Ni", "Ni", "Ni", "Ni", "Ni", "Ni", "Ni", "Ni", "Ni", "Ni", "Ni", "Ni", "Ni", "Ni", "Ni", "Ni", "Ni", "Ni", "Ni", "Ni", "Ni", "Ni", "Ni", "Ni", "Ni", "Ni", "Ni", "Ni", "Ni", "Ni", "Ni", "Ni", "Ni", "Ni", "Ni", "Ni", "Ni", "Ni", "Ni", "Ni", "Ni", "Ni", "Ni", "Ni", "Ni", "Ni", "Ni", "Ni", "Ni", "Ni", "Ni", "Ni", "Ni", "Ni", "Ni", "Ni", "Ni", "Ni", "Ni", "Ni", "Ni", "Ni", "Ni", "Ni", "Ni", "Ni", "Ni", "Ni", "Ni", "Ni"], "cell": [[6.9568, 0.0, 0.0], [0.0, 7.777939, 0.0], [-0.028987, 1.490772, 17.769768]], "positions": [[1.725941, 2.024217, 14.005], [3.505756, 3.534976, 14.521578], [1.725152, 5.079075, 15.356649], [1.724189, 2.757106, 16.251186], [3.485013, 4.291809, 16.947545], [6.941398, 1.995615, 17.762081], [1.750695, 2.038349, 0.86415], [3.494242, 3.601306, 1.387112], [3.483503, 1.216501, 2.48419], [1.742232, 2.010844, 4.128825], [1.74169, 7.461749, 3.559417], [6.945946, 8.248942, 12.902169], [1.735491, 1.991247, 11.824274], [3.473251, 3.55465, 11.241508], [3.475434, 1.205397, 10.419508], [1.736862, 2.792222, 9.602827], [1.737508, 8.2275, 8.858678], [3.477286, 2.001184, 8.089499], [1.738959, 3.564323, 7.288837], [1.73959, 1.229505, 6.517339], [3.479705, 2.772357, 5.776962], [3.479606, 0.472979, 4.960137], [3.531069, 5.907126, 13.974217], [5.204438, 7.456692, 14.581151], [3.453342, 8.972727, 15.405713], [3.476677, 6.674704, 16.241157], [5.202275, 8.212051, 16.940259], [1.723, 5.881605, 17.771541], [3.489988, 5.929549, 0.847985], [5.229735, 7.487294, 1.388287], [5.225024, 5.109705, 2.483341], [3.482228, 5.900055, 4.130672], [3.479357, 3.574326, 3.563261], [1.73151, 4.362178, 12.863606], [3.473072, 5.878834, 11.799861], [5.213459, 7.444773, 11.250815], [5.214552, 5.094221, 10.408437], [3.475489, 6.685432, 9.59594], [3.47704, 4.337291, 8.856189], [5.216528, 5.891904, 8.085919], [3.478356, 7.455227, 7.286291], [3.479139, 5.118038, 6.516658], [5.218565, 6.661832, 5.777009], [5.219487, 4.36147, 4.960069], [5.204344, 1.953638, 13.998927], [6.903981, 3.534736, 14.521713], [5.203658, 5.079815, 15.414691], [5.202769, 2.765712, 16.230403], [6.919528, 4.2919, 16.947525], [3.46125, 1.995543, 17.762109], [5.229101, 2.031288, 0.874188], [6.965062, 3.601295, 1.387028], [6.966499, 1.216791, 2.484179], [5.220556, 2.010965, 4.127371], [5.220235, 7.462268, 3.565246], [3.472325, 8.248081, 12.902173], [5.213735, 1.99899, 11.819], [6.95364, 3.554763, 11.241916], [6.95345, 1.205497, 10.419517], [5.215393, 2.791934, 9.600811], [5.215931, 8.226923, 8.860406], [6.955726, 2.001154, 8.089448], [5.217365, 3.564715, 7.288511], [5.217979, 1.229392, 6.517101], [6.957405, 2.77238, 5.776966], [6.959405, 0.47304, 4.960188], [6.877194, 5.907621, 13.973987], [1.726814, 7.452837, 14.502528], [6.953954, 8.972512, 15.405615], [6.928867, 6.674609, 16.241128], [1.723846, 8.180267, 16.927988], [5.201331, 5.888878, 17.761635], [6.968419, 5.92946, 0.847804], [1.751213, 7.48344, 1.379813], [1.746342, 5.113466, 2.49392], [6.958999, 5.899997, 4.130788], [6.960899, 3.574323, 3.563253], [5.208632, 4.349447, 12.887056], [6.954833, 5.879044, 11.80021], [1.73504, 7.446938, 11.250139], [1.736, 5.095813, 10.403834], [6.95526, 6.685414, 9.596018], [6.954789, 4.33728, 8.856218], [1.738157, 5.892564, 8.082933], [6.956403, 7.455178, 7.286303], [6.956837, 5.118044, 6.516709], [1.740201, 6.662668, 5.773455], [1.741083, 4.360845, 4.963252]]}}, {"cell": "clean Σ9(221) tilt boundary", "dft_version": "0.2.0", "k_mesh": [5, 5, 2], "energy_eV": -561138.5082560682, "stress_GPa": [[1.4584, -0.0, 0.0], [-0.0, -0.1694, -0.0], [0.0, -0.0, -0.5328]], "total_site_moment_bohr_magnetons": 76.3, "start_made_by": "relaxation in the learned potential PET-OMat", "start_angstrom": {"symbols": ["Ni", "Ni", "Ni", "Ni", "Ni", "Ni", "Ni", "Ni", "Ni", "Ni", "Ni", "Ni", "Ni", "Ni", "Ni", "Ni", "Ni", "Ni", "Ni", "Ni", "Ni", "Ni", "Ni", "Ni", "Ni", "Ni", "Ni", "Ni", "Ni", "Ni", "Ni", "Ni", "Ni", "Ni", "Ni", "Ni", "Ni", "Ni", "Ni", "Ni", "Ni", "Ni", "Ni", "Ni", "Ni", "Ni", "Ni", "Ni", "Ni", "Ni", "Ni", "Ni", "Ni", "Ni", "Ni", "Ni", "Ni", "Ni", "Ni", "Ni", "Ni", "Ni", "Ni", "Ni", "Ni", "Ni", "Ni", "Ni", "Ni", "Ni", "Ni", "Ni", "Ni", "Ni", "Ni", "Ni", "Ni", "Ni", "Ni", "Ni", "Ni", "Ni", "Ni", "Ni", "Ni", "Ni", "Ni", "Ni", "Ni", "Ni", "Ni", "Ni", "Ni", "Ni", "Ni", "Ni"], "cell": [[7.378801, -0.0, -0.0], [0.0, 7.378801, -0.0], [0.0, 0.0, 19.057389]], "positions": [[3.07473, 4.954453, 14.376013], [4.304531, 1.265053, 15.427289], [3.07473, 3.251976, 15.909833], [4.304531, 5.379614, 16.408877], [3.07473, 7.372618, 17.054974], [4.304531, 2.057032, 17.678856], [3.07473, 4.133414, 18.191449], [4.304531, 6.157367, 18.790021], [0.61513, 0.814702, 0.331964], [1.84493, 2.904012, 0.885254], [0.61513, 4.940148, 1.484586], [1.84493, 6.964101, 2.083158], [0.61513, 1.661682, 2.595752], [1.84493, 3.724896, 3.219634], [0.61513, 5.717901, 3.86573], [1.84493, 0.466738, 4.364774], [1.84493, 6.941376, 13.893469], [3.07473, 1.690213, 13.394425], [1.84493, 3.683218, 12.748328], [3.07473, 5.746432, 12.124446], [1.84493, 0.444014, 11.611853], [3.07473, 2.467966, 11.013281], [1.84493, 4.504102, 10.413949], [3.07473, 6.593412, 9.860659], [1.84493, 1.250748, 9.261327], [3.07473, 3.2747, 8.662755], [1.84493, 5.351082, 8.150161], [3.07473, 0.035496, 7.526279], [1.84493, 2.0285, 6.880183], [3.07473, 4.156139, 6.381139], [1.84493, 6.143061, 5.898594], [3.07473, 2.453661, 4.847318], [5.534331, 4.954453, 14.376013], [6.764131, 1.265053, 15.427289], [5.534331, 3.251976, 15.909833], [6.764131, 5.379614, 16.408877], [5.534331, 7.372618, 17.054974], [6.764131, 2.057032, 17.678856], [5.534331, 4.133414, 18.191449], [6.764131, 6.157367, 18.790021], [3.07473, 0.814702, 0.331964], [4.304531, 2.904012, 0.885254], [3.07473, 4.940148, 1.484586], [4.304531, 6.964101, 2.083158], [3.07473, 1.661682, 2.595752], [4.304531, 3.724896, 3.219634], [3.07473, 5.717901, 3.86573], [4.304531, 0.466738, 4.364774], [4.304531, 6.941376, 13.893469], [5.534331, 1.690213, 13.394425], [4.304531, 3.683218, 12.748328], [5.534331, 5.746432, 12.124446], [4.304531, 0.444014, 11.611853], [5.534331, 2.467966, 11.013281], [4.304531, 4.504102, 10.413949], [5.534331, 6.593412, 9.860659], [4.304531, 1.250748, 9.261327], [5.534331, 3.2747, 8.662755], [4.304531, 5.351082, 8.150161], [5.534331, 0.035496, 7.526279], [4.304531, 2.0285, 6.880183], [5.534331, 4.156139, 6.381139], [4.304531, 6.143061, 5.898594], [5.534331, 2.453661, 4.847318], [0.61513, 4.954453, 14.376013], [1.84493, 1.265053, 15.427289], [0.61513, 3.251976, 15.909833], [1.84493, 5.379614, 16.408877], [0.61513, 7.372618, 17.054974], [1.84493, 2.057032, 17.678856], [0.61513, 4.133414, 18.191449], [1.84493, 6.157367, 18.790021], [5.534331, 0.814702, 0.331964], [6.764131, 2.904012, 0.885254], [5.534331, 4.940148, 1.484586], [6.764131, 6.964101, 2.083158], [5.534331, 1.661682, 2.595752], [6.764131, 3.724896, 3.219634], [5.534331, 5.717901, 3.86573], [6.764131, 0.466738, 4.364774], [6.764131, 6.941376, 13.893469], [0.61513, 1.690213, 13.394425], [6.764131, 3.683218, 12.748328], [0.61513, 5.746432, 12.124446], [6.764131, 0.444014, 11.611853], [0.61513, 2.467966, 11.013281], [6.764131, 4.504102, 10.413949], [0.61513, 6.593412, 9.860659], [6.764131, 1.250748, 9.261327], [0.61513, 3.2747, 8.662755], [6.764131, 5.351082, 8.150161], [0.61513, 0.035496, 7.526279], [6.764131, 2.0285, 6.880183], [0.61513, 4.156139, 6.381139], [6.764131, 6.143061, 5.898594], [0.61513, 2.453661, 4.847318]]}, "relaxed_by_dft_angstrom": {"symbols": ["Ni", "Ni", "Ni", "Ni", "Ni", "Ni", "Ni", "Ni", "Ni", "Ni", "Ni", "Ni", "Ni", "Ni", "Ni", "Ni", "Ni", "Ni", "Ni", "Ni", "Ni", "Ni", "Ni", "Ni", "Ni", "Ni", "Ni", "Ni", "Ni", "Ni", "Ni", "Ni", "Ni", "Ni", "Ni", "Ni", "Ni", "Ni", "Ni", "Ni", "Ni", "Ni", "Ni", "Ni", "Ni", "Ni", "Ni", "Ni", "Ni", "Ni", "Ni", "Ni", "Ni", "Ni", "Ni", "Ni", "Ni", "Ni", "Ni", "Ni", "Ni", "Ni", "Ni", "Ni", "Ni", "Ni", "Ni", "Ni", "Ni", "Ni", "Ni", "Ni", "Ni", "Ni", "Ni", "Ni", "Ni", "Ni", "Ni", "Ni", "Ni", "Ni", "Ni", "Ni", "Ni", "Ni", "Ni", "Ni", "Ni", "Ni", "Ni", "Ni", "Ni", "Ni", "Ni", "Ni"], "cell": [[7.378801, 0.0, 0.0], [0.0, 7.378801, 0.0], [0.0, 0.0, 19.057389]], "positions": [[3.07473, 4.957067, 14.374823], [4.304531, 1.267666, 15.428479], [3.07473, 3.258985, 15.918489], [4.304531, 5.375549, 16.419784], [3.07473, 7.376169, 17.06123], [4.304531, 2.056796, 17.678115], [3.07473, 4.130511, 18.196071], [4.304531, 6.160526, 18.795124], [0.61513, 0.817953, 0.330651], [1.84493, 2.90076, 0.886568], [0.61513, 4.936989, 1.479484], [1.84493, 6.967003, 2.078536], [0.61513, 1.661918, 2.596492], [1.84493, 3.721346, 3.213377], [0.61513, 5.721965, 3.854824], [1.84493, 0.459728, 4.356119], [1.84493, 6.948386, 13.884813], [3.07473, 1.686149, 13.383518], [1.84493, 3.686769, 12.742072], [3.07473, 5.746197, 12.125187], [1.84493, 0.441111, 11.607231], [3.07473, 2.471125, 11.008178], [1.84493, 4.507354, 10.415262], [3.07473, 6.590161, 9.859345], [1.84493, 1.247589, 9.266429], [3.07473, 3.277603, 8.667377], [1.84493, 5.351318, 8.149421], [3.07473, 0.031945, 7.532536], [1.84493, 2.032565, 6.891089], [3.07473, 4.149129, 6.389794], [1.84493, 6.140448, 5.899784], [3.07473, 2.451047, 4.846129], [5.534331, 4.957067, 14.374823], [6.764131, 1.267666, 15.428479], [5.534331, 3.258985, 15.918489], [6.764131, 5.375549, 16.419784], [5.534331, 7.376169, 17.06123], [6.764131, 2.056796, 17.678115], [5.534331, 4.130511, 18.196071], [6.764131, 6.160526, 18.795124], [3.07473, 0.817953, 0.330651], [4.304531, 2.90076, 0.886568], [3.07473, 4.936989, 1.479484], [4.304531, 6.967003, 2.078536], [3.07473, 1.661918, 2.596492], [4.304531, 3.721346, 3.213377], [3.07473, 5.721965, 3.854824], [4.304531, 0.459728, 4.356119], [4.304531, 6.948386, 13.884813], [5.534331, 1.686149, 13.383518], [4.304531, 3.686769, 12.742072], [5.534331, 5.746197, 12.125187], [4.304531, 0.441111, 11.607231], [5.534331, 2.471125, 11.008178], [4.304531, 4.507354, 10.415262], [5.534331, 6.590161, 9.859345], [4.304531, 1.247589, 9.266429], [5.534331, 3.277603, 8.667377], [4.304531, 5.351318, 8.149421], [5.534331, 0.031945, 7.532536], [4.304531, 2.032565, 6.891089], [5.534331, 4.149129, 6.389794], [4.304531, 6.140448, 5.899784], [5.534331, 2.451047, 4.846129], [0.61513, 4.957067, 14.374823], [1.84493, 1.267666, 15.428479], [0.61513, 3.258985, 15.918489], [1.84493, 5.375549, 16.419784], [0.61513, 7.376169, 17.06123], [1.84493, 2.056796, 17.678115], [0.61513, 4.130511, 18.196071], [1.84493, 6.160526, 18.795124], [5.534331, 0.817953, 0.330651], [6.764131, 2.90076, 0.886568], [5.534331, 4.936989, 1.479484], [6.764131, 6.967003, 2.078536], [5.534331, 1.661918, 2.596492], [6.764131, 3.721346, 3.213377], [5.534331, 5.721965, 3.854824], [6.764131, 0.459728, 4.356119], [6.764131, 6.948386, 13.884813], [0.61513, 1.686149, 13.383518], [6.764131, 3.686769, 12.742072], [0.61513, 5.746197, 12.125187], [6.764131, 0.441111, 11.607231], [0.61513, 2.471125, 11.008178], [6.764131, 4.507354, 10.415262], [0.61513, 6.590161, 9.859345], [6.764131, 1.247589, 9.266429], [0.61513, 3.277603, 8.667377], [6.764131, 5.351318, 8.149421], [0.61513, 0.031945, 7.532536], [6.764131, 2.032565, 6.891089], [0.61513, 4.149129, 6.389794], [6.764131, 6.140448, 5.899784], [0.61513, 2.451047, 4.846129]]}}, {"cell": "Σ9(221) tilt boundary with one Ru", "site": "in place of one Ni, 0.1 Å from site 3, with like sites only 2.46 Å apart, 12 neighbours at 2.44–2.87 Å and the next at 3.28, +1.3 µB", "energy_from_the_grain_eV": -0.204, "dft_version": "0.2.0", "k_mesh": [5, 5, 2], "energy_eV": -561183.6835153799, "stress_GPa": [[0.6271, -0.0, -0.0], [-0.0, -0.7092, 0.2278], [-0.0, 0.2278, -1.424]], "total_site_moment_bohr_magnetons": 76.89, "start_made_by": "relaxation in the learned potential PET-OMat", "start_angstrom": {"symbols": ["Ni", "Ni", "Ni", "Ni", "Ni", "Ni", "Ni", "Ni", "Ni", "Ni", "Ni", "Ni", "Ni", "Ni", "Ni", "Ni", "Ni", "Ni", "Ni", "Ni", "Ni", "Ni", "Ni", "Ni", "Ni", "Ni", "Ni", "Ni", "Ru", "Ni", "Ni", "Ni", "Ni", "Ni", "Ni", "Ni", "Ni", "Ni", "Ni", "Ni", "Ni", "Ni", "Ni", "Ni", "Ni", "Ni", "Ni", "Ni", "Ni", "Ni", "Ni", "Ni", "Ni", "Ni", "Ni", "Ni", "Ni", "Ni", "Ni", "Ni", "Ni", "Ni", "Ni", "Ni", "Ni", "Ni", "Ni", "Ni", "Ni", "Ni", "Ni", "Ni", "Ni", "Ni", "Ni", "Ni", "Ni", "Ni", "Ni", "Ni", "Ni", "Ni", "Ni", "Ni", "Ni", "Ni", "Ni", "Ni", "Ni", "Ni", "Ni", "Ni", "Ni", "Ni", "Ni", "Ni"], "cell": [[7.378801, 0.0, 0.0], [0.0, 7.378801, 0.0], [0.0, 0.0, 19.057389]], "positions": [[3.076808, 4.946445, 14.380578], [4.305455, 1.283064, 15.429952], [3.075879, 3.268795, 15.931301], [4.305452, 5.393319, 16.417203], [3.075782, 7.392821, 17.058842], [4.305494, 2.070542, 17.682001], [3.075668, 4.149783, 18.194993], [4.304739, 6.181985, 18.789189], [0.616774, 0.834151, 0.330917], [1.845874, 2.921882, 0.882303], [0.61659, 4.964004, 1.471608], [1.845874, 6.986898, 2.083415], [0.617255, 1.681182, 2.58907], [1.845874, 3.75214, 3.194535], [0.617078, 5.747347, 3.861756], [1.845874, 0.494984, 4.378588], [1.845874, 6.93773, 13.916554], [3.075489, 1.672751, 13.387659], [1.845874, 3.672856, 12.753592], [3.075124, 5.732463, 12.141928], [1.845874, 0.421051, 11.63343], [3.075801, 2.455243, 11.020078], [1.845874, 4.487425, 10.428242], [3.076622, 6.56766, 9.881934], [1.845874, 1.222964, 9.296238], [3.076542, 3.257532, 8.668761], [1.845874, 5.333889, 8.166087], [3.092044, -0.006298, 7.570359], [1.845874, 1.978493, 6.85043], [3.082724, 4.169422, 6.397891], [1.845874, 6.157478, 5.910234], [3.09834, 2.488948, 4.81138], [5.535275, 4.949123, 14.380975], [6.765095, 1.283064, 15.429952], [5.535275, 3.268739, 15.92966], [6.765098, 5.393319, 16.417203], [5.535275, 7.392907, 17.058867], [6.765056, 2.070542, 17.682001], [5.535275, 4.149326, 18.193273], [6.765811, 6.181985, 18.789189], [3.074975, 0.834151, 0.330917], [4.305425, 2.922059, 0.882977], [3.075159, 4.964004, 1.471608], [4.30495, 6.988021, 2.079096], [3.074494, 1.681182, 2.58907], [4.310841, 3.758998, 3.190622], [3.07467, 5.747347, 3.861756], [4.308441, 0.478631, 4.35414], [4.304873, 6.941853, 13.905531], [5.535275, 1.672282, 13.386351], [4.305763, 3.673413, 12.752672], [5.535275, 5.73915, 12.145563], [4.30495, 0.42572, 11.620365], [5.535275, 2.455782, 11.020325], [4.308919, 4.491678, 10.433711], [5.535275, 6.569849, 9.877392], [4.307654, 1.230875, 9.285249], [5.535275, 3.249282, 8.678707], [4.312277, 5.324106, 8.167854], [5.535275, 0.016448, 7.562121], [4.316089, 2.015273, 6.878359], [5.535275, 4.152465, 6.404466], [4.316144, 6.161551, 5.909715], [5.535275, 2.487018, 4.830536], [0.614941, 4.946445, 14.380578], [1.845874, 1.285152, 15.431144], [0.61587, 3.268795, 15.931301], [1.845874, 5.393996, 16.416311], [0.615967, 7.392821, 17.058842], [1.845874, 2.070802, 17.68224], [0.616081, 4.149783, 18.194993], [1.845874, 6.180675, 18.789094], [5.535275, 0.835357, 0.331562], [6.765125, 2.922059, 0.882977], [5.535275, 4.967617, 1.46192], [6.7656, 6.988021, 2.079096], [5.535275, 1.685271, 2.593216], [6.759708, 3.758998, 3.190622], [5.535275, 5.747832, 3.855022], [6.762108, 0.478631, 4.35414], [6.765676, 6.941853, 13.905531], [0.61626, 1.672751, 13.387659], [6.764787, 3.673413, 12.752672], [0.616625, 5.732463, 12.141928], [6.765599, 0.42572, 11.620365], [0.615948, 2.455243, 11.020078], [6.761631, 4.491678, 10.433711], [0.615126, 6.56766, 9.881934], [6.762896, 1.230875, 9.285249], [0.615207, 3.257532, 8.668761], [6.758273, 5.324106, 8.167854], [0.599705, -0.006298, 7.570359], [6.754461, 2.015273, 6.878359], [0.609025, 4.169422, 6.397891], [6.754406, 6.161551, 5.909715], [0.593408, 2.488948, 4.81138]]}, "relaxed_by_dft_angstrom": {"symbols": ["Ni", "Ni", "Ni", "Ni", "Ni", "Ni", "Ni", "Ni", "Ni", "Ni", "Ni", "Ni", "Ni", "Ni", "Ni", "Ni", "Ni", "Ni", "Ni", "Ni", "Ni", "Ni", "Ni", "Ni", "Ni", "Ni", "Ni", "Ni", "Ru", "Ni", "Ni", "Ni", "Ni", "Ni", "Ni", "Ni", "Ni", "Ni", "Ni", "Ni", "Ni", "Ni", "Ni", "Ni", "Ni", "Ni", "Ni", "Ni", "Ni", "Ni", "Ni", "Ni", "Ni", "Ni", "Ni", "Ni", "Ni", "Ni", "Ni", "Ni", "Ni", "Ni", "Ni", "Ni", "Ni", "Ni", "Ni", "Ni", "Ni", "Ni", "Ni", "Ni", "Ni", "Ni", "Ni", "Ni", "Ni", "Ni", "Ni", "Ni", "Ni", "Ni", "Ni", "Ni", "Ni", "Ni", "Ni", "Ni", "Ni", "Ni", "Ni", "Ni", "Ni", "Ni", "Ni", "Ni"], "cell": [[7.378801, 0.0, 0.0], [0.0, 7.378801, 0.0], [0.0, 0.0, 19.057389]], "positions": [[3.076783, 4.948841, 14.382552], [4.306379, 1.282022, 15.430478], [3.076997, 3.268741, 15.928647], [4.305785, 5.393799, 16.416331], [3.075078, 7.393008, 17.058027], [4.305844, 2.071429, 17.680858], [3.076042, 4.150018, 18.192895], [4.305147, 6.181119, 18.789203], [0.616462, 0.833954, 0.326404], [1.845874, 2.922873, 0.878858], [0.616584, 4.962338, 1.472516], [1.845874, 6.984535, 2.075265], [0.615982, 1.684141, 2.581246], [1.845874, 3.749626, 3.193791], [0.620186, 5.744254, 3.864621], [1.845874, 0.498551, 4.356162], [1.845874, 6.938481, 13.915423], [3.076221, 1.673613, 13.389535], [1.845874, 3.673719, 12.757435], [3.074538, 5.731993, 12.143587], [1.845874, 0.420617, 11.639753], [3.07624, 2.456783, 11.023448], [1.845874, 4.484352, 10.43025], [3.076254, 6.565219, 9.886554], [1.845874, 1.224185, 9.310356], [3.072382, 3.257426, 8.668048], [1.845874, 5.33328, 8.169044], [3.101817, -0.017083, 7.588329], [1.845874, 1.95039, 6.829566], [3.083078, 4.179547, 6.394988], [1.845874, 6.181269, 5.916424], [3.099869, 2.491174, 4.807395], [5.535275, 4.949866, 14.381736], [6.76417, 1.282022, 15.430478], [5.535275, 3.268837, 15.927507], [6.764765, 5.393799, 16.416331], [5.535275, 7.392717, 17.059312], [6.764706, 2.071429, 17.680858], [5.535275, 4.149945, 18.191882], [6.765402, 6.181119, 18.789203], [3.075287, 0.833954, 0.326404], [4.305754, 2.923154, 0.880532], [3.075164, 4.962338, 1.472516], [4.303122, 6.987825, 2.078537], [3.075767, 1.684141, 2.581246], [4.315311, 3.759754, 3.189688], [3.071563, 5.744254, 3.864621], [4.306114, 0.479343, 4.349616], [4.304839, 6.941482, 13.904804], [5.535275, 1.673474, 13.388325], [4.305361, 3.674744, 12.755868], [5.535275, 5.738091, 12.14532], [4.304109, 0.42647, 11.622888], [5.535275, 2.45688, 11.022449], [4.309705, 4.491171, 10.437872], [5.535275, 6.570393, 9.877506], [4.309379, 1.232398, 9.287664], [5.535275, 3.249544, 8.676404], [4.314325, 5.316043, 8.170368], [5.535275, 0.013871, 7.565409], [4.323663, 2.017422, 6.880887], [5.535275, 4.154889, 6.398134], [4.315814, 6.16633, 5.908765], [5.535275, 2.477634, 4.831966], [0.614966, 4.948841, 14.382552], [1.845874, 1.28581, 15.430842], [0.614752, 3.268741, 15.928647], [1.845874, 5.39336, 16.416875], [0.61667, 7.393008, 17.058027], [1.845874, 2.072035, 17.680395], [0.615707, 4.150018, 18.192895], [1.845874, 6.178652, 18.787419], [5.535275, 0.834509, 0.329504], [6.764796, 2.923154, 0.880532], [5.535275, 4.96784, 1.462277], [6.767428, 6.987825, 2.078537], [5.535275, 1.685893, 2.590669], [6.755239, 3.759754, 3.189688], [5.535275, 5.750475, 3.855207], [6.764435, 0.479343, 4.349616], [6.76571, 6.941482, 13.904804], [0.615528, 1.673613, 13.389535], [6.765189, 3.674744, 12.755868], [0.617211, 5.731993, 12.143587], [6.76644, 0.42647, 11.622888], [0.615508, 2.456783, 11.023448], [6.760845, 4.491171, 10.437872], [0.615495, 6.565219, 9.886554], [6.761171, 1.232398, 9.287664], [0.619367, 3.257426, 8.668048], [6.756224, 5.316043, 8.170368], [0.589932, -0.017083, 7.588329], [6.746886, 2.017422, 6.880887], [0.60867, 4.179547, 6.394988], [6.754736, 6.16633, 5.908765], [0.591879, 2.491174, 4.807395]]}}, {"cell": "Σ9(221) tilt boundary with one Ru", "site": "in place of one Ni, 0.2 Å from site 2, with like sites only 2.46 Å apart, 11 neighbours at 2.33–2.73 Å and the next at 3.21, +1.4 µB", "energy_from_the_grain_eV": -0.184, "dft_version": "0.2.0", "k_mesh": [5, 5, 2], "energy_eV": -561183.6691072768, "stress_GPa": [[0.7546, -0.0, -0.0], [-0.0, -0.9542, 0.1607], [-0.0, 0.1607, -1.0677]], "total_site_moment_bohr_magnetons": 76.97, "start_made_by": "relaxation in the learned potential PET-OMat", "start_angstrom": {"symbols": ["Ni", "Ni", "Ni", "Ni", "Ni", "Ni", "Ni", "Ni", "Ni", "Ni", "Ni", "Ni", "Ni", "Ni", "Ni", "Ni", "Ni", "Ni", "Ni", "Ni", "Ni", "Ni", "Ni", "Ni", "Ni", "Ni", "Ni", "Ni", "Ni", "Ni", "Ni", "Ni", "Ni", "Ni", "Ni", "Ni", "Ni", "Ni", "Ni", "Ni", "Ni", "Ni", "Ni", "Ni", "Ni", "Ni", "Ni", "Ni", "Ni", "Ni", "Ni", "Ni", "Ni", "Ni", "Ni", "Ni", "Ni", "Ni", "Ni", "Ni", "Ni", "Ni", "Ni", "Ni", "Ni", "Ni", "Ru", "Ni", "Ni", "Ni", "Ni", "Ni", "Ni", "Ni", "Ni", "Ni", "Ni", "Ni", "Ni", "Ni", "Ni", "Ni", "Ni", "Ni", "Ni", "Ni", "Ni", "Ni", "Ni", "Ni", "Ni", "Ni", "Ni", "Ni", "Ni", "Ni"], "cell": [[7.378801, 0.0, 0.0], [0.0, 7.378801, 0.0], [0.0, 0.0, 19.057389]], "positions": [[3.074318, 4.990206, 14.389929], [4.305475, 1.223696, 15.458329], [3.089438, 3.238179, 15.904393], [4.305475, 5.365648, 16.441611], [3.086962, 7.360052, 17.11833], [4.305475, 2.054338, 17.69504], [3.077669, 4.118204, 18.204044], [4.305475, 6.139022, 18.83061], [0.616074, 0.811199, 0.339137], [1.844858, 2.89236, 0.887609], [0.616074, 4.922165, 1.498139], [1.844556, 6.955746, 2.091572], [0.616074, 1.65613, 2.601341], [1.845272, 3.709897, 3.224361], [0.616074, 5.710415, 3.872565], [1.845296, 0.456768, 4.35744], [1.859497, 6.980883, 13.803237], [3.082523, 1.721394, 13.402807], [1.840176, 3.713681, 12.768591], [3.07783, 5.75748, 12.113362], [1.846251, 0.475444, 11.589439], [3.074942, 2.501308, 11.021127], [1.847535, 4.523086, 10.412265], [3.076844, 6.609447, 9.856346], [1.846066, 1.273389, 9.269922], [3.076175, 3.296539, 8.668866], [1.846364, 5.366366, 8.147737], [3.075709, 0.051758, 7.538055], [1.845757, 2.051935, 6.901049], [3.07622, 4.161175, 6.384587], [1.846043, 6.154965, 5.909649], [3.075226, 2.443811, 4.858222], [5.536632, 4.990206, 14.389929], [6.726604, 1.16206, 15.445347], [5.521512, 3.238179, 15.904393], [6.759561, 5.370264, 16.44209], [5.523988, 7.360052, 17.11833], [6.764863, 2.053752, 17.670701], [5.53328, 4.118204, 18.204044], [6.766159, 6.138822, 18.821161], [3.076664, 0.807415, 0.352937], [4.305475, 2.892701, 0.899441], [3.074268, 4.921568, 1.499446], [4.305475, 6.952138, 2.102046], [3.075039, 1.656127, 2.606027], [4.305475, 3.711328, 3.228795], [3.074925, 5.710886, 3.872948], [4.305475, 0.457944, 4.361782], [4.305475, 6.96615, 13.863344], [5.528427, 1.721394, 13.402807], [4.305475, 3.717882, 12.752602], [5.533119, 5.75748, 12.113362], [4.305475, 0.467662, 11.610384], [5.536008, 2.501308, 11.021127], [4.305475, 4.524498, 10.412276], [5.534105, 6.609447, 9.856346], [4.305475, 1.271287, 9.277019], [5.534775, 3.296539, 8.668866], [4.305475, 5.36665, 8.149963], [5.535241, 0.051758, 7.538055], [4.305475, 2.050148, 6.902591], [5.534729, 4.161175, 6.384587], [4.305475, 6.154933, 5.911249], [5.535723, 2.443811, 4.858222], [0.616074, 5.079999, 14.357979], [1.884345, 1.16206, 15.445347], [0.616074, 3.20757, 15.750669], [1.851388, 5.370264, 16.44209], [0.616074, 7.352488, 17.098534], [1.846087, 2.053752, 17.670701], [0.616074, 4.113252, 18.175031], [1.84479, 6.138822, 18.821161], [5.534285, 0.807415, 0.352937], [6.766091, 2.89236, 0.887609], [5.536681, 4.921568, 1.499446], [6.766394, 6.955746, 2.091572], [5.535911, 1.656127, 2.606027], [6.765678, 3.709897, 3.224361], [5.536024, 5.710886, 3.872948], [6.765653, 0.456768, 4.35744], [6.751453, 6.980883, 13.803237], [0.616074, 1.710375, 13.42044], [6.770773, 3.713681, 12.768591], [0.616074, 5.766187, 12.087975], [6.764698, 0.475444, 11.589439], [0.616074, 2.500754, 11.022463], [6.763414, 4.523086, 10.412265], [0.616074, 6.612228, 9.845616], [6.764883, 1.273389, 9.269922], [0.616074, 3.298068, 8.67033], [6.764585, 5.366366, 8.147737], [0.616074, 0.05297, 7.533247], [6.765192, 2.051935, 6.901049], [0.616074, 4.160586, 6.38395], [6.764907, 6.154965, 5.909649], [0.616074, 2.443186, 4.856091]]}, "relaxed_by_dft_angstrom": {"symbols": ["Ni", "Ni", "Ni", "Ni", "Ni", "Ni", "Ni", "Ni", "Ni", "Ni", "Ni", "Ni", "Ni", "Ni", "Ni", "Ni", "Ni", "Ni", "Ni", "Ni", "Ni", "Ni", "Ni", "Ni", "Ni", "Ni", "Ni", "Ni", "Ni", "Ni", "Ni", "Ni", "Ni", "Ni", "Ni", "Ni", "Ni", "Ni", "Ni", "Ni", "Ni", "Ni", "Ni", "Ni", "Ni", "Ni", "Ni", "Ni", "Ni", "Ni", "Ni", "Ni", "Ni", "Ni", "Ni", "Ni", "Ni", "Ni", "Ni", "Ni", "Ni", "Ni", "Ni", "Ni", "Ni", "Ni", "Ru", "Ni", "Ni", "Ni", "Ni", "Ni", "Ni", "Ni", "Ni", "Ni", "Ni", "Ni", "Ni", "Ni", "Ni", "Ni", "Ni", "Ni", "Ni", "Ni", "Ni", "Ni", "Ni", "Ni", "Ni", "Ni", "Ni", "Ni", "Ni", "Ni"], "cell": [[7.378801, 0.0, 0.0], [0.0, 7.378801, 0.0], [0.0, 0.0, 19.057389]], "positions": [[3.071065, 4.978784, 14.39417], [4.305475, 1.230453, 15.45624], [3.101362, 3.240072, 15.934548], [4.305475, 5.365286, 16.444174], [3.087746, 7.36434, 17.115594], [4.305475, 2.047729, 17.703409], [3.079924, 4.120746, 18.212462], [4.305475, 6.142124, 18.829171], [0.616074, 0.810041, 0.335628], [1.842717, 2.892758, 0.886592], [0.616074, 4.924162, 1.498271], [1.843243, 6.95657, 2.091853], [0.616074, 1.654543, 2.599845], [1.845904, 3.709494, 3.223682], [0.616074, 5.708252, 3.870392], [1.844467, 0.458021, 4.360497], [1.860187, 6.98128, 13.805661], [3.085291, 1.717617, 13.395959], [1.834259, 3.711342, 12.771246], [3.078692, 5.757241, 12.117141], [1.847696, 0.472877, 11.588312], [3.074039, 2.499801, 11.020651], [1.847331, 4.52313, 10.414516], [3.076984, 6.61048, 9.857034], [1.846365, 1.273041, 9.266672], [3.076279, 3.29664, 8.669194], [1.846953, 5.366826, 8.148487], [3.075686, 0.051643, 7.537345], [1.84598, 2.053557, 6.899595], [3.076046, 4.162153, 6.386035], [1.846161, 6.153759, 5.908072], [3.07524, 2.444849, 4.858811], [5.539884, 4.978784, 14.39417], [6.715733, 1.158414, 15.44163], [5.509587, 3.240072, 15.934548], [6.755363, 5.37989, 16.441309], [5.523204, 7.36434, 17.115594], [6.769015, 2.05321, 17.673442], [5.531025, 4.120746, 18.212462], [6.766841, 6.139153, 18.817002], [3.076251, 0.804055, 0.354909], [4.305475, 2.890848, 0.9031], [3.0736, 4.923421, 1.500456], [4.305475, 6.955029, 2.101352], [3.073854, 1.655821, 2.60688], [4.305475, 3.711162, 3.230335], [3.075755, 5.711979, 3.872035], [4.305475, 0.459156, 4.36301], [4.305475, 6.958293, 13.87522], [5.525658, 1.717617, 13.395959], [4.305475, 3.717298, 12.750282], [5.532258, 5.757241, 12.117141], [4.305475, 0.465895, 11.611875], [5.536911, 2.499801, 11.020651], [4.305475, 4.525068, 10.413064], [5.533966, 6.61048, 9.857034], [4.305475, 1.2712, 9.275525], [5.534671, 3.29664, 8.669194], [4.305475, 5.367418, 8.150999], [5.535263, 0.051643, 7.537345], [4.305475, 2.050827, 6.902699], [5.534904, 4.162153, 6.386035], [4.305475, 6.154762, 5.910575], [5.535709, 2.444849, 4.858811], [0.616074, 5.098074, 14.350446], [1.895217, 1.158414, 15.44163], [0.616074, 3.2016, 15.695628], [1.855587, 5.37989, 16.441309], [0.616074, 7.352201, 17.090281], [1.841934, 2.05321, 17.673442], [0.616074, 4.115987, 18.166093], [1.844109, 6.139153, 18.817002], [5.534698, 0.804055, 0.354909], [6.768233, 2.892758, 0.886592], [5.537349, 4.923421, 1.500456], [6.767706, 6.95657, 2.091853], [5.537095, 1.655821, 2.60688], [6.765045, 3.709494, 3.223682], [5.535195, 5.711979, 3.872035], [6.766483, 0.458021, 4.360497], [6.750762, 6.98128, 13.805661], [0.616074, 1.700956, 13.418424], [6.776691, 3.711342, 12.771246], [0.616074, 5.771523, 12.08334], [6.763253, 0.472877, 11.588312], [0.616074, 2.495914, 11.021006], [6.763619, 4.52313, 10.414516], [0.616074, 6.614024, 9.842697], [6.764585, 1.273041, 9.266672], [0.616074, 3.297813, 8.670312], [6.763996, 5.366826, 8.148487], [0.616074, 0.053149, 7.530485], [6.76497, 2.053557, 6.899595], [0.616074, 4.161443, 6.385573], [6.764788, 6.153759, 5.908072], [0.616074, 2.445373, 4.854744]]}}, {"cell": "Σ9(221) tilt boundary with one Ru", "site": "in place of one Ni, 0.1 Å from site 6, with like sites only 2.45 Å apart, 12 neighbours at 2.47–2.55 Å and the next at 3.41, +1.3 µB", "energy_from_the_grain_eV": -0.084, "dft_version": "0.2.0", "k_mesh": [5, 5, 2], "energy_eV": -561183.5688374056, "stress_GPa": [[0.5537, -0.0, -0.0], [-0.0, -0.953, 0.15], [-0.0, 0.15, -1.1381]], "total_site_moment_bohr_magnetons": 76.86, "start_made_by": "relaxation in the learned potential PET-OMat", "start_angstrom": {"symbols": ["Ni", "Ni", "Ni", "Ni", "Ni", "Ni", "Ni", "Ni", "Ni", "Ni", "Ni", "Ni", "Ni", "Ni", "Ni", "Ni", "Ni", "Ni", "Ni", "Ni", "Ni", "Ni", "Ni", "Ni", "Ni", "Ni", "Ni", "Ni", "Ni", "Ni", "Ni", "Ni", "Ni", "Ni", "Ni", "Ni", "Ni", "Ni", "Ni", "Ni", "Ni", "Ni", "Ni", "Ni", "Ni", "Ni", "Ni", "Ni", "Ni", "Ni", "Ni", "Ni", "Ru", "Ni", "Ni", "Ni", "Ni", "Ni", "Ni", "Ni", "Ni", "Ni", "Ni", "Ni", "Ni", "Ni", "Ni", "Ni", "Ni", "Ni", "Ni", "Ni", "Ni", "Ni", "Ni", "Ni", "Ni", "Ni", "Ni", "Ni", "Ni", "Ni", "Ni", "Ni", "Ni", "Ni", "Ni", "Ni", "Ni", "Ni", "Ni", "Ni", "Ni", "Ni", "Ni", "Ni"], "cell": [[7.378801, 0.0, 0.0], [0.0, 7.378801, 0.0], [0.0, 0.0, 19.057389]], "positions": [[3.070505, 4.93572, 14.380668], [4.305475, 1.271123, 15.457189], [3.072642, 3.25272, 15.934383], [4.305475, 5.368911, 16.423996], [3.076824, 7.36915, 17.073595], [4.305475, 2.055423, 17.694696], [3.075398, 4.129355, 18.205203], [4.305475, 6.156412, 18.804264], [0.616074, 0.814856, 0.339755], [1.845714, 2.900303, 0.892701], [0.616074, 4.934918, 1.485961], [1.845869, 6.964804, 2.08465], [0.616074, 1.662024, 2.599051], [1.845434, 3.721485, 3.218076], [0.616074, 5.720907, 3.859739], [1.84626, 0.461123, 4.35491], [1.846877, 6.947028, 13.896493], [3.065288, 1.725097, 13.42441], [1.833668, 3.688868, 12.738538], [3.066817, 5.736182, 12.134272], [1.835961, 0.456042, 11.615747], [3.063416, 2.501022, 11.0014], [1.83882, 4.531714, 10.406438], [3.068761, 6.598971, 9.85312], [1.843191, 1.263032, 9.260769], [3.074784, 3.293647, 8.661614], [1.840537, 5.358106, 8.137024], [3.075221, 0.043762, 7.530479], [1.846575, 2.043645, 6.891518], [3.076243, 4.157972, 6.382621], [1.846251, 6.149669, 5.899781], [3.073649, 2.452312, 4.846346], [5.540444, 4.93572, 14.380668], [6.769244, 1.254736, 15.449615], [5.538307, 3.25272, 15.934383], [6.765342, 5.373552, 16.424766], [5.534126, 7.36915, 17.073595], [6.766068, 2.053443, 17.689536], [5.535551, 4.129355, 18.205203], [6.764605, 6.15606, 18.805167], [3.075399, 0.814984, 0.339331], [4.305475, 2.900847, 0.89518], [3.075765, 4.935661, 1.487251], [4.305475, 6.965778, 2.085142], [3.07553, 1.662317, 2.599823], [4.305475, 3.721525, 3.218711], [3.076008, 5.721229, 3.860208], [4.305475, 0.463791, 4.35774], [4.305475, 6.93221, 13.947998], [5.545661, 1.725097, 13.42441], [4.305475, 3.696095, 12.735923], [5.544132, 5.736182, 12.134272], [4.305475, 0.457716, 11.651988], [5.547533, 2.501022, 11.0014], [4.305475, 4.522167, 10.408251], [5.542188, 6.598971, 9.85312], [4.305475, 1.267092, 9.256361], [5.536166, 3.293647, 8.661614], [4.305475, 5.364662, 8.144368], [5.535728, 0.043762, 7.530479], [4.305475, 2.045978, 6.881833], [5.534706, 4.157972, 6.382621], [4.305475, 6.150045, 5.900444], [5.5373, 2.452312, 4.846346], [0.616074, 4.954561, 14.377342], [1.841706, 1.254736, 15.449615], [0.616074, 3.254897, 15.922014], [1.845607, 5.373552, 16.424766], [0.616074, 7.36756, 17.079562], [1.844881, 2.053443, 17.689536], [0.616074, 4.128572, 18.200709], [1.846345, 6.15606, 18.805167], [5.53555, 0.814984, 0.339331], [6.765235, 2.900303, 0.892701], [5.535184, 4.935661, 1.487251], [6.765081, 6.964804, 2.08465], [5.53542, 1.662317, 2.599823], [6.765516, 3.721485, 3.218076], [5.534942, 5.721229, 3.860208], [6.76469, 0.461123, 4.35491], [6.764073, 6.947028, 13.896493], [0.616074, 1.685249, 13.400628], [6.777282, 3.688868, 12.738538], [0.616074, 5.756045, 12.126457], [6.774988, 0.456042, 11.615747], [0.616074, 2.48628, 11.001498], [6.772129, 4.531714, 10.406438], [0.616074, 6.61147, 9.852907], [6.767758, 1.263032, 9.260769], [0.616074, 3.29333, 8.661473], [6.770412, 5.358106, 8.137024], [0.616074, 0.044345, 7.527896], [6.764374, 2.043645, 6.891518], [0.616074, 4.154507, 6.371225], [6.764699, 6.149669, 5.899781], [0.616074, 2.44683, 4.846567]]}, "relaxed_by_dft_angstrom": {"symbols": ["Ni", "Ni", "Ni", "Ni", "Ni", "Ni", "Ni", "Ni", "Ni", "Ni", "Ni", "Ni", "Ni", "Ni", "Ni", "Ni", "Ni", "Ni", "Ni", "Ni", "Ni", "Ni", "Ni", "Ni", "Ni", "Ni", "Ni", "Ni", "Ni", "Ni", "Ni", "Ni", "Ni", "Ni", "Ni", "Ni", "Ni", "Ni", "Ni", "Ni", "Ni", "Ni", "Ni", "Ni", "Ni", "Ni", "Ni", "Ni", "Ni", "Ni", "Ni", "Ni", "Ru", "Ni", "Ni", "Ni", "Ni", "Ni", "Ni", "Ni", "Ni", "Ni", "Ni", "Ni", "Ni", "Ni", "Ni", "Ni", "Ni", "Ni", "Ni", "Ni", "Ni", "Ni", "Ni", "Ni", "Ni", "Ni", "Ni", "Ni", "Ni", "Ni", "Ni", "Ni", "Ni", "Ni", "Ni", "Ni", "Ni", "Ni", "Ni", "Ni", "Ni", "Ni", "Ni", "Ni"], "cell": [[7.378801, 0.0, 0.0], [0.0, 7.378801, 0.0], [0.0, 0.0, 19.057389]], "positions": [[3.069823, 4.935716, 14.381378], [4.305475, 1.268415, 15.455296], [3.072017, 3.247659, 15.929645], [4.305475, 5.366279, 16.422893], [3.07688, 7.367087, 17.073616], [4.305475, 2.055068, 17.693645], [3.075113, 4.128101, 18.203333], [4.305475, 6.154423, 18.803465], [0.616074, 0.813586, 0.339054], [1.846075, 2.899622, 0.892432], [0.616074, 4.9347, 1.486087], [1.846208, 6.96484, 2.084916], [0.616074, 1.661741, 2.598745], [1.845827, 3.721129, 3.217635], [0.616074, 5.720948, 3.857953], [1.84561, 0.46314, 4.356338], [1.845647, 6.944772, 13.901634], [3.057663, 1.738014, 13.438015], [1.831031, 3.689955, 12.73888], [3.062187, 5.733004, 12.134201], [1.83117, 0.457905, 11.614827], [3.060321, 2.506336, 11.000036], [1.837554, 4.534874, 10.407814], [3.067152, 6.598194, 9.848544], [1.840712, 1.264076, 9.257754], [3.074863, 3.294822, 8.661196], [1.839483, 5.356314, 8.135686], [3.076036, 0.042888, 7.529791], [1.847231, 2.043606, 6.890717], [3.07595, 4.159244, 6.380906], [1.846122, 6.148682, 5.897252], [3.074888, 2.452542, 4.84515], [5.541126, 4.935716, 14.381378], [6.77168, 1.251841, 15.451111], [5.538932, 3.247659, 15.929645], [6.765297, 5.371274, 16.424725], [5.534069, 7.367087, 17.073616], [6.766152, 2.052165, 17.689166], [5.535836, 4.128101, 18.203333], [6.764179, 6.154494, 18.804964], [3.075761, 0.813504, 0.338315], [4.305475, 2.900127, 0.893968], [3.07553, 4.934818, 1.486832], [4.305475, 6.965051, 2.084492], [3.075563, 1.661538, 2.599296], [4.305475, 3.721857, 3.218069], [3.076032, 5.721372, 3.859612], [4.305475, 0.462967, 4.35698], [4.305475, 6.923309, 13.965045], [5.553286, 1.738014, 13.438015], [4.305475, 3.701566, 12.735368], [5.548762, 5.733004, 12.134201], [4.305475, 0.464935, 11.662306], [5.550628, 2.506336, 11.000036], [4.305475, 4.518477, 10.408554], [5.543797, 6.598194, 9.848544], [4.305475, 1.267753, 9.24623], [5.536086, 3.294822, 8.661196], [4.305475, 5.364769, 8.145987], [5.534914, 0.042888, 7.529791], [4.305475, 2.04871, 6.878724], [5.534999, 4.159244, 6.380906], [4.305475, 6.148924, 5.898651], [5.536062, 2.452542, 4.84515], [0.616074, 4.955728, 14.377767], [1.839269, 1.251841, 15.451111], [0.616074, 3.253095, 15.919079], [1.845652, 5.371274, 16.424725], [0.616074, 7.365375, 17.080581], [1.844798, 2.052165, 17.689166], [0.616074, 4.127178, 18.199798], [1.84677, 6.154494, 18.804964], [5.535188, 0.813504, 0.338315], [6.764874, 2.899622, 0.892432], [5.535419, 4.934818, 1.486832], [6.764742, 6.96484, 2.084916], [5.535387, 1.661538, 2.599296], [6.765123, 3.721129, 3.217635], [5.534918, 5.721372, 3.859612], [6.765339, 0.46314, 4.356338], [6.765302, 6.944772, 13.901634], [0.616074, 1.691373, 13.401743], [6.779919, 3.689955, 12.73888], [0.616074, 5.76039, 12.12853], [6.77978, 0.457905, 11.614827], [0.616074, 2.485452, 11.000824], [6.773396, 4.534874, 10.407814], [0.616074, 6.612024, 9.853847], [6.770237, 1.264076, 9.257754], [0.616074, 3.294063, 8.663322], [6.771466, 5.356314, 8.135686], [0.616074, 0.041705, 7.526633], [6.763719, 2.043606, 6.890717], [0.616074, 4.155779, 6.375745], [6.764828, 6.148682, 5.897252], [0.616074, 2.450723, 4.846959]]}}, {"cell": "clean Σ5(100) twist boundary", "dft_version": "0.2.0", "k_mesh": [4, 4, 2], "energy_eV": -584519.1276178955, "stress_GPa": [[1.8382, 0.0, -0.0], [0.0, 1.8382, -0.0], [-0.0, -0.0, 0.2944]], "total_site_moment_bohr_magnetons": 81.76, "start_made_by": "relaxation in the learned potential PET-OMat", "start_angstrom": {"symbols": ["Ni", "Ni", "Ni", "Ni", "Ni", "Ni", "Ni", "Ni", "Ni", "Ni", "Ni", "Ni", "Ni", "Ni", "Ni", "Ni", "Ni", "Ni", "Ni", "Ni", "Ni", "Ni", "Ni", "Ni", "Ni", "Ni", "Ni", "Ni", "Ni", "Ni", "Ni", "Ni", "Ni", "Ni", "Ni", "Ni", "Ni", "Ni", "Ni", "Ni", "Ni", "Ni", "Ni", "Ni", "Ni", "Ni", "Ni", "Ni", "Ni", "Ni", "Ni", "Ni", "Ni", "Ni", "Ni", "Ni", "Ni", "Ni", "Ni", "Ni", "Ni", "Ni", "Ni", "Ni", "Ni", "Ni", "Ni", "Ni", "Ni", "Ni", "Ni", "Ni", "Ni", "Ni", "Ni", "Ni", "Ni", "Ni", "Ni", "Ni", "Ni", "Ni", "Ni", "Ni", "Ni", "Ni", "Ni", "Ni", "Ni", "Ni", "Ni", "Ni", "Ni", "Ni", "Ni", "Ni", "Ni", "Ni", "Ni", "Ni"], "cell": [[7.378801, -2.4596, 0.0], [2.4596, 7.378801, 0.0], [0.0, 0.0, 17.910358]], "positions": [[7.440753, 2.481685, 14.490384], [2.401467, 2.464454, 14.490384], [2.470125, 4.872627, 14.490384], [4.92111, 2.47307, 14.270208], [7.372094, 0.073512, 14.490384], [8.627154, 3.716359, 16.165516], [3.704799, 3.686226, 16.165516], [6.13742, 1.259913, 16.165516], [1.215066, 1.22978, 16.165516], [8.61051, 1.243269, 16.227133], [7.38071, -2.446131, 0.010575], [7.368825, 0.003515, 0.010575], [7.370756, 2.484954, 0.010575], [2.471463, 2.461185, 0.010575], [2.473394, 4.942624, 0.010575], [1.215066, 1.22978, 1.765991], [8.61051, 1.243269, 1.704374], [8.627154, 3.716359, 1.765991], [3.704799, 3.686226, 1.765991], [6.13742, 1.259913, 1.765991], [2.401467, 2.464454, 3.441123], [2.470125, 4.872627, 3.441123], [7.38071, -2.446131, 3.661299], [7.372094, 0.073512, 3.441123], [7.440753, 2.481685, 3.441123], [2.750388, 5.713415, 12.396301], [7.091832, -0.767276, 12.396301], [6.599965, 2.761948, 12.396301], [8.61051, 1.243269, 12.616478], [3.242254, 2.184191, 12.396301], [6.909568, 1.00253, 10.72117], [1.472448, 2.001927, 10.72117], [8.369771, 2.944212, 10.72117], [2.932652, 3.943609, 10.72117], [7.38071, -2.446131, 10.659552], [8.61051, 1.243269, 8.965753], [3.184296, 2.223574, 8.965753], [2.711005, 5.655456, 8.965753], [7.131214, -0.709317, 8.965753], [6.657924, 2.722565, 8.965753], [2.932652, 3.943609, 7.210337], [4.92111, 2.47307, 7.271954], [6.909568, 1.00253, 7.210337], [1.472448, 2.001927, 7.210337], [8.369771, 2.944212, 7.210337], [7.091832, -0.767276, 5.535205], [6.599965, 2.761948, 5.535205], [8.61051, 1.243269, 5.315029], [3.242254, 2.184191, 5.535205], [2.750388, 5.713415, 5.535205], [2.521552, 0.022085, 14.490384], [7.320667, 4.924054, 14.490384], [4.929725, -0.046574, 14.490384], [7.38071, -2.446131, 14.270208], [4.912494, 4.992713, 14.490384], [3.707953, 1.256759, 16.165516], [6.164399, -1.232974, 16.165516], [3.67782, 6.179113, 16.165516], [6.134266, 3.68938, 16.165516], [3.69131, -1.216331, 16.227133], [4.92111, 2.47307, 0.010575], [4.909225, 4.922716, 0.010575], [2.451556, 0.025354, 0.010575], [7.390664, 4.920785, 0.010575], [4.932995, 0.023423, 0.010575], [6.134266, 3.68938, 1.765991], [3.69131, -1.216331, 1.704374], [3.707953, 1.256759, 1.765991], [6.164399, -1.232974, 1.765991], [3.67782, 6.179113, 1.765991], [7.320667, 4.924054, 3.441123], [4.929725, -0.046574, 3.441123], [4.92111, 2.47307, 3.661299], [4.912494, 4.992713, 3.441123], [2.521552, 0.022085, 3.441123], [5.209988, 0.794214, 12.396301], [4.632232, 4.151925, 12.396301], [1.680764, 0.302347, 12.396301], [3.69131, -1.216331, 12.616478], [8.161455, 4.643792, 12.396301], [4.449968, 5.921731, 10.72117], [6.391649, 4.461528, 10.72117], [3.450571, 0.484611, 10.72117], [5.392252, -0.975592, 10.72117], [4.92111, 2.47307, 10.659552], [3.69131, -1.216331, 8.965753], [8.103496, 4.683174, 8.965753], [5.170605, 0.736255, 8.965753], [4.671614, 4.209884, 8.965753], [1.738723, 0.262965, 8.965753], [5.392252, -0.975592, 7.210337], [7.38071, -2.446131, 7.271954], [4.449968, 5.921731, 7.210337], [6.391649, 4.461528, 7.210337], [3.450571, 0.484611, 7.210337], [4.632232, 4.151925, 5.535205], [1.680764, 0.302347, 5.535205], [3.69131, -1.216331, 5.315029], [8.161455, 4.643792, 5.535205], [5.209988, 0.794214, 5.535205]]}, "relaxed_by_dft_angstrom": {"symbols": ["Ni", "Ni", "Ni", "Ni", "Ni", "Ni", "Ni", "Ni", "Ni", "Ni", "Ni", "Ni", "Ni", "Ni", "Ni", "Ni", "Ni", "Ni", "Ni", "Ni", "Ni", "Ni", "Ni", "Ni", "Ni", "Ni", "Ni", "Ni", "Ni", "Ni", "Ni", "Ni", "Ni", "Ni", "Ni", "Ni", "Ni", "Ni", "Ni", "Ni", "Ni", "Ni", "Ni", "Ni", "Ni", "Ni", "Ni", "Ni", "Ni", "Ni", "Ni", "Ni", "Ni", "Ni", "Ni", "Ni", "Ni", "Ni", "Ni", "Ni", "Ni", "Ni", "Ni", "Ni", "Ni", "Ni", "Ni", "Ni", "Ni", "Ni", "Ni", "Ni", "Ni", "Ni", "Ni", "Ni", "Ni", "Ni", "Ni", "Ni", "Ni", "Ni", "Ni", "Ni", "Ni", "Ni", "Ni", "Ni", "Ni", "Ni", "Ni", "Ni", "Ni", "Ni", "Ni", "Ni", "Ni", "Ni", "Ni", "Ni"], "cell": [[7.378801, -2.4596, 0.0], [2.4596, 7.378801, 0.0], [0.0, 0.0, 17.910358]], "positions": [[7.438631, 2.476388, 14.48722], [2.403589, 2.469751, 14.48722], [2.464828, 4.874749, 14.48722], [4.92111, 2.47307, 14.270593], [7.377391, 0.07139, 14.48722], [8.626785, 3.713868, 16.164908], [3.702307, 3.686595, 16.164908], [6.139912, 1.259544, 16.164908], [1.215434, 1.232271, 16.164908], [8.61051, 1.24327, 16.226609], [7.38071, -2.446131, 0.010574], [7.368129, 0.004478, 0.010574], [7.371718, 2.485651, 0.010574], [2.470501, 2.460488, 0.010574], [2.474091, 4.941661, 0.010574], [1.215434, 1.232271, 1.766598], [8.61051, 1.24327, 1.704898], [8.626785, 3.713868, 1.766598], [3.702307, 3.686595, 1.766598], [6.139912, 1.259544, 1.766598], [2.403589, 2.469751, 3.444287], [2.464828, 4.874749, 3.444287], [7.38071, -2.446131, 3.660914], [7.377391, 0.07139, 3.444287], [7.438631, 2.476388, 3.444287], [2.744877, 5.714895, 12.399466], [7.097343, -0.768756, 12.399466], [6.598485, 2.756437, 12.399466], [8.61051, 1.24327, 12.616093], [3.243735, 2.189702, 12.399466], [6.907353, 1.003731, 10.721777], [1.471248, 1.999712, 10.721777], [8.370971, 2.946427, 10.721777], [2.934866, 3.942408, 10.721777], [7.38071, -2.446131, 10.660077], [8.61051, 1.24327, 8.965753], [3.184647, 2.222439, 8.965753], [2.71214, 5.655807, 8.965753], [7.13008, -0.709668, 8.965753], [6.657572, 2.7237, 8.965753], [2.934866, 3.942408, 7.209729], [4.92111, 2.47307, 7.27143], [6.907353, 1.003731, 7.209729], [1.471248, 1.999712, 7.209729], [8.370971, 2.946427, 7.209729], [7.097343, -0.768756, 5.532041], [6.598485, 2.756437, 5.532041], [8.61051, 1.24327, 5.315414], [3.243735, 2.189702, 5.532041], [2.744877, 5.714895, 5.532041], [2.51943, 0.016788, 14.48722], [7.322789, 4.929351, 14.48722], [4.924429, -0.044452, 14.48722], [7.38071, -2.446131, 14.270593], [4.917791, 4.990591, 14.48722], [3.707585, 1.254267, 16.164908], [6.161908, -1.232606, 16.164908], [3.680312, 6.178745, 16.164908], [6.134635, 3.691872, 16.164908], [3.69131, -1.216331, 16.226609], [4.92111, 2.47307, 0.010574], [4.908528, 4.923678, 0.010574], [2.452518, 0.026051, 0.010574], [7.389702, 4.920088, 0.010574], [4.933691, 0.022461, 0.010574], [6.134635, 3.691872, 1.766598], [3.69131, -1.216331, 1.704898], [3.707585, 1.254267, 1.766598], [6.161908, -1.232606, 1.766598], [3.680312, 6.178745, 1.766598], [7.322789, 4.929351, 3.444287], [4.924429, -0.044452, 3.444287], [4.92111, 2.47307, 3.660914], [4.917791, 4.990591, 3.444287], [2.51943, 0.016788, 3.444287], [5.204477, 0.795695, 12.399466], [4.637742, 4.150444, 12.399466], [1.679284, 0.296837, 12.399466], [3.69131, -1.216331, 12.616093], [8.162935, 4.649302, 12.399466], [4.447753, 5.922931, 10.721777], [6.390448, 4.459313, 10.721777], [3.451771, 0.486826, 10.721777], [5.394467, -0.976792, 10.721777], [4.92111, 2.47307, 10.660077], [3.69131, -1.216331, 8.965753], [8.103848, 4.68204, 8.965753], [5.17174, 0.736607, 8.965753], [4.670479, 4.209532, 8.965753], [1.738372, 0.264099, 8.965753], [5.394467, -0.976792, 7.209729], [7.38071, -2.446131, 7.27143], [4.447753, 5.922931, 7.209729], [6.390448, 4.459313, 7.209729], [3.451771, 0.486826, 7.209729], [4.637742, 4.150444, 5.532041], [1.679284, 0.296837, 5.532041], [3.69131, -1.216331, 5.315414], [8.162935, 4.649302, 5.532041], [5.204477, 0.795695, 5.532041]]}}, {"cell": "Σ5(100) twist boundary with one Ru", "site": "in place of one Ni, 0.0 Å from site 2, 12 neighbours at 2.55–2.58 Å and the next at 3.42, +1.6 µB", "energy_from_the_grain_eV": -0.291, "dft_version": "0.2.0", "k_mesh": [4, 4, 2], "energy_eV": -584564.3926777719, "stress_GPa": [[1.2123, -0.0, -0.0], [-0.0, 1.2123, 0.0], [-0.0, 0.0, -0.4805]], "total_site_moment_bohr_magnetons": 82.63, "start_made_by": "relaxation in the learned potential PET-OMat", "start_angstrom": {"symbols": ["Ni", "Ni", "Ni", "Ru", "Ni", "Ni", "Ni", "Ni", "Ni", "Ni", "Ni", "Ni", "Ni", "Ni", "Ni", "Ni", "Ni", "Ni", "Ni", "Ni", "Ni", "Ni", "Ni", "Ni", "Ni", "Ni", "Ni", "Ni", "Ni", "Ni", "Ni", "Ni", "Ni", "Ni", "Ni", "Ni", "Ni", "Ni", "Ni", "Ni", "Ni", "Ni", "Ni", "Ni", "Ni", "Ni", "Ni", "Ni", "Ni", "Ni", "Ni", "Ni", "Ni", "Ni", "Ni", "Ni", "Ni", "Ni", "Ni", "Ni", "Ni", "Ni", "Ni", "Ni", "Ni", "Ni", "Ni", "Ni", "Ni", "Ni", "Ni", "Ni", "Ni", "Ni", "Ni", "Ni", "Ni", "Ni", "Ni", "Ni", "Ni", "Ni", "Ni", "Ni", "Ni", "Ni", "Ni", "Ni", "Ni", "Ni", "Ni", "Ni", "Ni", "Ni", "Ni", "Ni", "Ni", "Ni", "Ni", "Ni"], "cell": [[7.378801, -2.4596, 0.0], [2.4596, 7.378801, 0.0], [0.0, 0.0, 17.910358]], "positions": [[7.463082, 2.469452, 14.498683], [2.380571, 2.483625, 14.498683], [2.490154, 4.877363, 14.486267], [4.921827, 2.476538, 14.278327], [7.353499, 0.075713, 14.486267], [8.634722, 3.715194, 16.174422], [3.698464, 3.699095, 16.189685], [6.145189, 1.253982, 16.189685], [1.20893, 1.237883, 16.174422], [8.611227, 1.246738, 16.239528], [7.381427, -2.442662, 0.023734], [7.372322, 0.001646, 0.028927], [7.375002, 2.488906, 0.025006], [2.468652, 2.46417, 0.025006], [2.471333, 4.95143, 0.028927], [1.218446, 1.232485, 1.781527], [8.611227, 1.246738, 1.715834], [8.625207, 3.720591, 1.781527], [3.702214, 3.68955, 1.776672], [6.14144, 1.263527, 1.776672], [2.405406, 2.472311, 3.452317], [2.464277, 4.876609, 3.452943], [7.381427, -2.442662, 3.67111], [7.379376, 0.076468, 3.452943], [7.438247, 2.480766, 3.452317], [2.745134, 5.720056, 12.394564], [7.09852, -0.766979, 12.394564], [6.614411, 2.758662, 12.38848], [8.611227, 1.246738, 12.614319], [3.229243, 2.194414, 12.38848], [6.908054, 1.006243, 10.716728], [1.462744, 2.00187, 10.71061], [8.38091, 2.951207, 10.71061], [2.935598, 3.946833, 10.716728], [7.381427, -2.442662, 10.652945], [8.611227, 1.246738, 8.964212], [3.186142, 2.226949, 8.966305], [2.717431, 5.659816, 8.959237], [7.126223, -0.70674, 8.959237], [6.657511, 2.726127, 8.966305], [2.936547, 3.945398, 7.211342], [4.921827, 2.476538, 7.274], [6.907105, 1.007678, 7.211342], [1.471832, 2.005059, 7.21047], [8.371822, 2.948017, 7.21047], [7.096483, -0.765094, 5.536443], [6.598371, 2.759354, 5.536758], [8.611227, 1.246738, 5.32067], [3.245284, 2.193722, 5.536758], [2.74717, 5.71817, 5.536443], [2.521002, 0.044865, 14.486267], [7.322652, 4.908211, 14.486267], [4.914741, -0.064717, 14.498683], [7.381427, -2.442662, 14.272786], [4.928913, 5.017794, 14.498683], [3.699271, 1.253176, 16.189685], [6.160481, -1.236358, 16.174422], [3.683173, 6.189435, 16.174422], [6.144383, 3.699901, 16.189685], [3.692027, -1.212862, 16.239528], [4.921827, 2.476538, 0.027436], [4.909459, 4.929713, 0.025006], [2.446934, 0.026045, 0.028927], [7.39672, 4.927032, 0.028927], [4.934194, 0.023363, 0.025006], [6.134838, 3.696151, 1.776672], [3.692027, -1.212862, 1.715834], [3.708816, 1.256925, 1.776672], [6.165879, -1.226843, 1.781527], [3.677775, 6.179919, 1.781527], [7.321897, 4.934088, 3.452943], [4.926055, -0.039882, 3.452317], [4.921827, 2.476538, 3.668152], [4.917599, 4.992959, 3.452317], [2.521756, 0.018988, 3.452943], [5.203951, 0.783955, 12.38848], [4.639703, 4.169122, 12.38848], [1.678308, 0.299846, 12.394564], [3.692027, -1.212862, 12.614319], [8.165345, 4.65323, 12.394564], [4.44716, 5.935621, 10.71061], [6.392122, 4.462766, 10.716728], [3.451531, 0.490311, 10.716728], [5.396495, -0.982545, 10.71061], [4.921827, 2.476538, 10.660615], [3.692027, -1.212862, 8.964212], [8.105106, 4.680935, 8.959237], [5.171416, 0.740854, 8.966305], [4.672238, 4.212222, 8.966305], [1.738549, 0.272141, 8.959237], [5.393306, -0.973457, 7.21047], [7.381427, -2.442662, 7.26995], [4.450349, 5.926533, 7.21047], [6.390687, 4.461817, 7.211342], [3.452966, 0.49126, 7.211342], [4.639011, 4.153081, 5.536758], [1.680194, 0.301883, 5.536443], [3.692027, -1.212862, 5.32067], [8.163459, 4.651194, 5.536443], [5.204643, 0.799995, 5.536758]]}, "relaxed_by_dft_angstrom": {"symbols": ["Ni", "Ni", "Ni", "Ru", "Ni", "Ni", "Ni", "Ni", "Ni", "Ni", "Ni", "Ni", "Ni", "Ni", "Ni", "Ni", "Ni", "Ni", "Ni", "Ni", "Ni", "Ni", "Ni", "Ni", "Ni", "Ni", "Ni", "Ni", "Ni", "Ni", "Ni", "Ni", "Ni", "Ni", "Ni", "Ni", "Ni", "Ni", "Ni", "Ni", "Ni", "Ni", "Ni", "Ni", "Ni", "Ni", "Ni", "Ni", "Ni", "Ni", "Ni", "Ni", "Ni", "Ni", "Ni", "Ni", "Ni", "Ni", "Ni", "Ni", "Ni", "Ni", "Ni", "Ni", "Ni", "Ni", "Ni", "Ni", "Ni", "Ni", "Ni", "Ni", "Ni", "Ni", "Ni", "Ni", "Ni", "Ni", "Ni", "Ni", "Ni", "Ni", "Ni", "Ni", "Ni", "Ni", "Ni", "Ni", "Ni", "Ni", "Ni", "Ni", "Ni", "Ni", "Ni", "Ni", "Ni", "Ni", "Ni", "Ni"], "cell": [[7.378801, -2.4596, 0.0], [2.4596, 7.378801, 0.0], [0.0, 0.0, 17.910358]], "positions": [[7.46444, 2.475825, 14.493404], [2.379213, 2.477252, 14.493404], [2.489073, 4.876918, 14.492355], [4.921827, 2.476538, 14.278855], [7.354581, 0.076159, 14.492355], [8.633748, 3.716286, 16.177198], [3.69363, 3.700339, 16.194187], [6.150024, 1.252738, 16.194187], [1.209906, 1.23679, 16.177198], [8.611227, 1.246738, 16.238553], [7.381427, -2.442662, 0.026402], [7.374441, 0.001038, 0.031558], [7.374208, 2.489837, 0.026322], [2.469445, 2.463239, 0.026322], [2.469213, 4.952038, 0.031558], [1.218384, 1.232871, 1.781974], [8.611227, 1.246738, 1.715914], [8.62527, 3.720205, 1.781974], [3.701768, 3.689018, 1.777518], [6.141885, 1.264058, 1.777518], [2.403759, 2.472891, 3.453283], [2.465479, 4.876523, 3.45309], [7.381427, -2.442662, 3.671456], [7.378174, 0.076553, 3.45309], [7.439895, 2.480185, 3.453283], [2.743619, 5.717553, 12.398906], [7.100035, -0.764476, 12.398906], [6.61485, 2.753619, 12.374233], [8.611227, 1.246738, 12.616287], [3.228804, 2.199458, 12.374233], [6.910918, 1.003213, 10.71401], [1.459921, 1.999888, 10.710444], [8.383732, 2.953188, 10.710444], [2.932735, 3.949863, 10.71401], [7.381427, -2.442662, 10.657557], [8.611227, 1.246738, 8.962764], [3.184194, 2.226232, 8.965715], [2.715399, 5.660183, 8.958574], [7.128255, -0.707107, 8.958574], [6.65946, 2.726845, 8.965715], [2.935599, 3.945549, 7.210639], [4.921827, 2.476538, 7.275055], [6.908055, 1.007527, 7.210639], [1.471981, 2.004013, 7.210298], [8.371673, 2.949063, 7.210298], [7.097053, -0.764976, 5.535729], [6.597917, 2.760389, 5.536838], [8.611227, 1.246738, 5.321699], [3.245736, 2.192688, 5.536838], [2.746601, 5.718053, 5.535729], [2.521447, 0.043784, 14.492355], [7.322207, 4.909292, 14.492355], [4.921113, -0.066075, 14.493404], [7.381427, -2.442662, 14.274064], [4.92254, 5.019152, 14.493404], [3.698026, 1.248341, 16.194187], [6.161575, -1.235383, 16.177198], [3.682079, 6.188459, 16.177198], [6.145627, 3.704735, 16.194187], [3.692027, -1.212862, 16.238553], [4.921827, 2.476538, 0.02858], [4.908528, 4.92892, 0.026322], [2.446327, 0.023924, 0.031558], [7.397327, 4.929152, 0.031558], [4.935126, 0.024157, 0.026322], [6.134307, 3.696597, 1.777518], [3.692027, -1.212862, 1.715914], [3.709347, 1.25648, 1.777518], [6.165494, -1.226905, 1.781974], [3.67816, 6.179981, 1.781974], [7.321812, 4.932886, 3.45309], [4.925474, -0.04153, 3.453283], [4.921827, 2.476538, 3.668552], [4.91818, 4.994606, 3.453283], [2.521842, 0.020191, 3.45309], [5.198907, 0.783515, 12.374233], [4.644746, 4.169561, 12.374233], [1.680812, 0.29833, 12.398906], [3.692027, -1.212862, 12.616287], [8.162841, 4.654746, 12.398906], [4.445177, 5.938444, 10.710444], [6.395152, 4.46563, 10.71401], [3.448502, 0.487447, 10.71401], [5.398477, -0.985367, 10.710444], [4.921827, 2.476538, 10.65242], [3.692027, -1.212862, 8.962764], [8.105472, 4.682966, 8.958574], [5.172133, 0.738905, 8.965715], [4.67152, 4.214171, 8.965715], [1.738182, 0.27011, 8.958574], [5.394352, -0.973308, 7.210298], [7.381427, -2.442662, 7.269258], [4.449302, 5.926384, 7.210298], [6.390838, 4.462766, 7.210639], [3.452816, 0.49031, 7.210639], [4.637976, 4.152629, 5.536838], [1.680312, 0.301312, 5.535729], [3.692027, -1.212862, 5.321699], [8.163341, 4.651764, 5.535729], [5.205677, 0.800448, 5.536838]]}}, {"cell": "Σ5(100) twist boundary with one Ru", "site": "in place of one Ni, 0.1 Å from site 3, with like sites only 2.43 Å apart, 12 neighbours at 2.44–2.56 Å and the next at 3.43, +1.3 µB", "energy_from_the_grain_eV": -0.122, "dft_version": "0.2.0", "k_mesh": [4, 4, 2], "energy_eV": -584564.2226503434, "stress_GPa": [[0.9876, -0.0065, 0.1418], [-0.0065, 1.0463, 0.1947], [0.1418, 0.1947, -0.5129]], "total_site_moment_bohr_magnetons": 82.33, "start_made_by": "relaxation in the learned potential PET-OMat", "start_angstrom": {"symbols": ["Ni", "Ni", "Ni", "Ni", "Ni", "Ni", "Ni", "Ni", "Ni", "Ni", "Ni", "Ni", "Ni", "Ni", "Ni", "Ni", "Ni", "Ni", "Ni", "Ni", "Ni", "Ni", "Ni", "Ni", "Ni", "Ni", "Ni", "Ni", "Ni", "Ni", "Ni", "Ni", "Ni", "Ni", "Ni", "Ni", "Ni", "Ni", "Ni", "Ni", "Ni", "Ni", "Ni", "Ni", "Ni", "Ni", "Ni", "Ni", "Ni", "Ni", "Ni", "Ni", "Ni", "Ni", "Ni", "Ni", "Ni", "Ni", "Ni", "Ni", "Ni", "Ni", "Ni", "Ni", "Ni", "Ni", "Ni", "Ni", "Ni", "Ni", "Ni", "Ni", "Ni", "Ni", "Ni", "Ni", "Ni", "Ni", "Ni", "Ni", "Ni", "Ni", "Ru", "Ni", "Ni", "Ni", "Ni", "Ni", "Ni", "Ni", "Ni", "Ni", "Ni", "Ni", "Ni", "Ni", "Ni", "Ni", "Ni", "Ni"], "cell": [[7.378801, -2.4596, 0.0], [2.4596, 7.378801, 0.0], [0.0, 0.0, 17.910358]], "positions": [[7.412398, 2.442065, 14.508704], [2.367209, 2.434441, 14.495855], [2.439773, 4.853508, 14.494649], [4.907224, 2.474473, 14.288854], [7.345105, 0.049441, 14.501321], [8.601723, 3.687545, 16.177334], [3.676309, 3.663851, 16.17153], [6.113422, 1.237539, 16.178784], [1.187057, 1.207942, 16.181609], [8.58801, 1.216047, 16.23679], [7.354922, -2.469005, 0.020002], [7.343546, -0.018282, 0.019021], [7.350035, 2.463415, 0.018929], [2.449157, 2.438469, 0.018078], [2.45011, 4.917311, 0.019511], [1.194611, 1.212985, 1.769038], [8.591783, 1.219223, 1.709291], [8.605544, 3.695105, 1.773165], [3.679472, 3.665199, 1.774686], [6.116394, 1.239533, 1.767774], [2.381701, 2.442502, 3.457582], [2.443685, 4.860031, 3.445402], [7.369413, -2.450326, 3.660236], [7.355323, 0.057533, 3.442857], [7.417867, 2.450208, 3.433788], [2.766259, 5.729985, 12.421101], [7.129667, -0.746846, 12.396867], [6.63048, 2.815987, 12.415047], [8.605833, 1.265681, 12.625484], [3.265578, 2.276123, 12.426434], [6.927743, 1.048451, 10.724928], [1.477437, 2.032973, 10.722611], [8.395811, 2.97838, 10.726901], [2.94534, 3.96975, 10.72308], [7.415884, -2.433704, 10.661996], [8.631924, 1.274499, 8.962981], [3.208616, 2.256086, 8.959515], [2.733641, 5.678762, 8.960675], [7.15749, -0.683531, 8.961589], [6.685691, 2.755118, 8.962212], [2.953209, 3.974437, 7.199114], [4.947989, 2.497265, 7.266727], [6.937645, 1.032778, 7.197942], [1.495501, 2.025536, 7.21086], [8.394733, 2.973238, 7.199852], [7.122884, -0.748555, 5.539663], [6.620019, 2.784142, 5.521009], [8.624431, 1.259101, 5.311242], [3.266619, 2.221165, 5.536197], [2.772074, 5.74031, 5.514249], [2.487007, -0.016933, 14.518178], [7.300701, 4.892814, 14.487005], [4.893493, -0.06491, 14.5037], [7.353274, -2.461141, 14.297073], [4.89265, 4.973959, 14.502483], [3.682228, 1.233671, 16.173752], [6.13366, -1.256941, 16.174571], [3.65299, 6.153118, 16.181086], [6.111535, 3.670638, 16.177417], [3.670143, -1.243911, 16.238078], [4.896274, 2.451713, 0.018104], [4.884526, 4.900337, 0.018932], [2.431503, 0.004188, 0.017926], [7.367927, 4.89788, 0.019787], [4.909517, 0.000385, 0.018002], [6.112587, 3.672501, 1.769416], [3.672533, -1.238851, 1.709351], [3.686175, 1.234988, 1.773345], [6.139118, -1.252435, 1.774958], [3.658045, 6.158632, 1.767256], [7.299228, 4.903089, 3.454611], [4.903265, -0.059758, 3.449095], [4.909206, 2.466329, 3.661128], [4.894994, 4.975977, 3.44294], [2.498121, -0.009741, 3.436391], [5.268845, 0.836597, 12.449957], [4.673867, 4.187918, 12.393979], [1.681464, 0.331046, 12.435525], [3.706467, -1.209733, 12.63216], [8.196813, 4.687122, 12.403207], [4.461016, 5.930889, 10.723534], [6.430185, 4.497869, 10.717322], [3.484549, 0.517448, 10.762875], [5.447848, -0.952142, 10.722188], [4.957789, 2.523315, 10.666001], [3.72049, -1.195569, 8.954342], [8.13621, 4.706968, 8.961443], [5.208572, 0.768659, 8.955], [4.693638, 4.235441, 8.960065], [1.75685, 0.285836, 8.955335], [5.419013, -0.950947, 7.206705], [7.400579, -2.426168, 7.259887], [4.46944, 5.947267, 7.204537], [6.417118, 4.479757, 7.202631], [3.476429, 0.511415, 7.199872], [4.663236, 4.170355, 5.539958], [1.702236, 0.330958, 5.526156], [3.699653, -1.20138, 5.316007], [8.18168, 4.680729, 5.529667], [5.229704, 0.814672, 5.521723]]}, "relaxed_by_dft_angstrom": {"symbols": ["Ni", "Ni", "Ni", "Ni", "Ni", "Ni", "Ni", "Ni", "Ni", "Ni", "Ni", "Ni", "Ni", "Ni", "Ni", "Ni", "Ni", "Ni", "Ni", "Ni", "Ni", "Ni", "Ni", "Ni", "Ni", "Ni", "Ni", "Ni", "Ni", "Ni", "Ni", "Ni", "Ni", "Ni", "Ni", "Ni", "Ni", "Ni", "Ni", "Ni", "Ni", "Ni", "Ni", "Ni", "Ni", "Ni", "Ni", "Ni", "Ni", "Ni", "Ni", "Ni", "Ni", "Ni", "Ni", "Ni", "Ni", "Ni", "Ni", "Ni", "Ni", "Ni", "Ni", "Ni", "Ni", "Ni", "Ni", "Ni", "Ni", "Ni", "Ni", "Ni", "Ni", "Ni", "Ni", "Ni", "Ni", "Ni", "Ni", "Ni", "Ni", "Ni", "Ru", "Ni", "Ni", "Ni", "Ni", "Ni", "Ni", "Ni", "Ni", "Ni", "Ni", "Ni", "Ni", "Ni", "Ni", "Ni", "Ni", "Ni"], "cell": [[7.378801, -2.4596, 0.0], [2.4596, 7.378801, 0.0], [0.0, 0.0, 17.910358]], "positions": [[7.409523, 2.435818, 14.509731], [2.359459, 2.421912, 14.4954], [2.438657, 4.84348, 14.4919], [4.904799, 2.469893, 14.293159], [7.338895, 0.047616, 14.503521], [8.600236, 3.682466, 16.177412], [3.673057, 3.658218, 16.171249], [6.111288, 1.235118, 16.18265], [1.181662, 1.202203, 16.183306], [8.586021, 1.210469, 16.237599], [7.35167, -2.47365, 0.020407], [7.340255, -0.022171, 0.020318], [7.347898, 2.461196, 0.019418], [2.446173, 2.435794, 0.018827], [2.44756, 4.913465, 0.019188], [1.191349, 1.208974, 1.768852], [8.589102, 1.214513, 1.70903], [8.602487, 3.691006, 1.773164], [3.676367, 3.661868, 1.77593], [6.113097, 1.236527, 1.766872], [2.37674, 2.437266, 3.459848], [2.440276, 4.856076, 3.446097], [7.36798, -2.454586, 3.657368], [7.351063, 0.053061, 3.440205], [7.41488, 2.443318, 3.432523], [2.767596, 5.735188, 12.422881], [7.132232, -0.742131, 12.39499], [6.635088, 2.825081, 12.415983], [8.60927, 1.266509, 12.622326], [3.273847, 2.29239, 12.434063], [6.929419, 1.054483, 10.727188], [1.474829, 2.038725, 10.722451], [8.39659, 2.983554, 10.726105], [2.945934, 3.973536, 10.720645], [7.42318, -2.43072, 10.662245], [8.634855, 1.278606, 8.962224], [3.207729, 2.263669, 8.951351], [2.73509, 5.684019, 8.958828], [7.15966, -0.678361, 8.960973], [6.688096, 2.758227, 8.960904], [2.955525, 3.981773, 7.19508], [4.950596, 2.500935, 7.266008], [6.942506, 1.036579, 7.192167], [1.49812, 2.029885, 7.20999], [8.396096, 2.976588, 7.199987], [7.124735, -0.74551, 5.539098], [6.622829, 2.792062, 5.518937], [8.62543, 1.26104, 5.311363], [3.271458, 2.226421, 5.534578], [2.776622, 5.742476, 5.510933], [2.485254, -0.025416, 14.525666], [7.300849, 4.885693, 14.487968], [4.891142, -0.064752, 14.510467], [7.352091, -2.464964, 14.300768], [4.890678, 4.964318, 14.507878], [3.677622, 1.228892, 16.177486], [6.130898, -1.261108, 16.174864], [3.651518, 6.147972, 16.182335], [6.109674, 3.666193, 16.178987], [3.668178, -1.251244, 16.240261], [4.892775, 2.447419, 0.01922], [4.881783, 4.894934, 0.020653], [2.428762, 0.001278, 0.018512], [7.366547, 4.894434, 0.021058], [4.906864, -0.004051, 0.018645], [6.110225, 3.668667, 1.770415], [3.669905, -1.243638, 1.708821], [3.682661, 1.231668, 1.77327], [6.135478, -1.256445, 1.775757], [3.654976, 6.155573, 1.765778], [7.294926, 4.897095, 3.458037], [4.899037, -0.063288, 3.449146], [4.907513, 2.463186, 3.659687], [4.890918, 4.972592, 3.440932], [2.494811, -0.014926, 3.434379], [5.278649, 0.844058, 12.464216], [4.679477, 4.197857, 12.390023], [1.680695, 0.342063, 12.448856], [3.712212, -1.206384, 12.645132], [8.200736, 4.69455, 12.401749], [4.454146, 5.930082, 10.722937], [6.431434, 4.50692, 10.71775], [3.491623, 0.521511, 10.765361], [5.460788, -0.952739, 10.720223], [4.966411, 2.533139, 10.664133], [3.724244, -1.195658, 8.946315], [8.137283, 4.710985, 8.961374], [5.214968, 0.774059, 8.945619], [4.694813, 4.239215, 8.960912], [1.754976, 0.28886, 8.942902], [5.421064, -0.947178, 7.206563], [7.400815, -2.423559, 7.255877], [4.472072, 5.950847, 7.203214], [6.418616, 4.480707, 7.199482], [3.478083, 0.514461, 7.192492], [4.665471, 4.17366, 5.539949], [1.704059, 0.337804, 5.523594], [3.701514, -1.199684, 5.315246], [8.18782, 4.684168, 5.529521], [5.233801, 0.817107, 5.518019]]}}, {"cell": "Σ5(100) twist boundary with one Ru", "site": "in place of one Ni, 0.1 Å from site 1, with like sites only 2.27 Å apart, 11 neighbours at 2.31–2.89 Å and the next at 3.30, +1.4 µB", "energy_from_the_grain_eV": -0.113, "dft_version": "0.2.0", "k_mesh": [4, 4, 2], "energy_eV": -584564.2129755006, "stress_GPa": [[1.1553, 0.0551, -0.3135], [0.0551, 1.0501, -0.2045], [-0.3135, -0.2045, -0.5222]], "total_site_moment_bohr_magnetons": 82.5, "start_made_by": "relaxation in the learned potential PET-OMat", "start_angstrom": {"symbols": ["Ni", "Ni", "Ni", "Ni", "Ni", "Ni", "Ni", "Ni", "Ni", "Ni", "Ni", "Ni", "Ni", "Ni", "Ni", "Ni", "Ni", "Ni", "Ni", "Ni", "Ni", "Ni", "Ni", "Ni", "Ni", "Ni", "Ru", "Ni", "Ni", "Ni", "Ni", "Ni", "Ni", "Ni", "Ni", "Ni", "Ni", "Ni", "Ni", "Ni", "Ni", "Ni", "Ni", "Ni", "Ni", "Ni", "Ni", "Ni", "Ni", "Ni", "Ni", "Ni", "Ni", "Ni", "Ni", "Ni", "Ni", "Ni", "Ni", "Ni", "Ni", "Ni", "Ni", "Ni", "Ni", "Ni", "Ni", "Ni", "Ni", "Ni", "Ni", "Ni", "Ni", "Ni", "Ni", "Ni", "Ni", "Ni", "Ni", "Ni", "Ni", "Ni", "Ni", "Ni", "Ni", "Ni", "Ni", "Ni", "Ni", "Ni", "Ni", "Ni", "Ni", "Ni", "Ni", "Ni", "Ni", "Ni", "Ni", "Ni"], "cell": [[7.378801, -2.4596, 0.0], [2.4596, 7.378801, 0.0], [0.0, 0.0, 17.910358]], "positions": [[7.487004, 2.521693, 14.475005], [2.461586, 2.496189, 14.522426], [2.526697, 4.883572, 14.488756], [4.941686, 2.479915, 14.279414], [7.462601, 0.093736, 14.573106], [8.685779, 3.732901, 16.179484], [3.762968, 3.707111, 16.183242], [6.191925, 1.29528, 16.179617], [1.287891, 1.239621, 16.192086], [8.678224, 1.285773, 16.252868], [7.441729, -2.429089, 0.023209], [7.425636, 0.030517, 0.018538], [7.424934, 2.510368, 0.022414], [2.526417, 2.481035, 0.023648], [2.536975, 4.969164, 0.028437], [1.268832, 1.250079, 1.772625], [8.660947, 1.270494, 1.711515], [8.679059, 3.731904, 1.775738], [3.757301, 3.707018, 1.769408], [6.193838, 1.279784, 1.780047], [2.45191, 2.499262, 3.431241], [2.52258, 4.886569, 3.453352], [7.406391, -2.437814, 3.661302], [7.435492, 0.082072, 3.442167], [7.487173, 2.504393, 3.46784], [2.709901, 5.708457, 12.386592], [6.999506, -0.768431, 12.48666], [6.531041, 2.705076, 12.401129], [8.581427, 1.261925, 12.625435], [3.163117, 2.1989, 12.396118], [6.836884, 0.997397, 10.709518], [1.400022, 1.992196, 10.735375], [8.317094, 2.920611, 10.704882], [2.884512, 3.933375, 10.713279], [7.325073, -2.463834, 10.661779], [8.552727, 1.224435, 8.96068], [3.126187, 2.213705, 8.953247], [2.662098, 5.639072, 8.955376], [7.073436, -0.722929, 8.962006], [6.598411, 2.716781, 8.951196], [2.883416, 3.925905, 7.205041], [4.870365, 2.46834, 7.264217], [6.857367, 0.989165, 7.206213], [1.414966, 1.984998, 7.201191], [8.318618, 2.932185, 7.214497], [7.034584, -0.773724, 5.510649], [6.554583, 2.738035, 5.531812], [8.58652, 1.234346, 5.318507], [3.195294, 2.169332, 5.534607], [2.683918, 5.711169, 5.547494], [2.594052, 0.043079, 14.472252], [7.389743, 4.971789, 14.515838], [5.014314, -0.024855, 14.479826], [7.4347, -2.462964, 14.309957], [4.981769, 4.998972, 14.494556], [3.766862, 1.270785, 16.176494], [6.21893, -1.211988, 16.197537], [3.747224, 6.190216, 16.173619], [6.192073, 3.717143, 16.173032], [3.750003, -1.185855, 16.230654], [4.97786, 2.495586, 0.023309], [4.97025, 4.94682, 0.022747], [2.511232, 0.041842, 0.024214], [7.443122, 4.941381, 0.021053], [4.988787, 0.047268, 0.021595], [6.187563, 3.708916, 1.776091], [3.743887, -1.190276, 1.715576], [3.760725, 1.271329, 1.775767], [6.216381, -1.212339, 1.765592], [3.73629, 6.200356, 1.784109], [7.372176, 4.957044, 3.432552], [4.985559, -0.034226, 3.454874], [4.946406, 2.479234, 3.663037], [4.975442, 5.002698, 3.444843], [2.570167, 0.04743, 3.469139], [5.077661, 0.810213, 12.362953], [4.584817, 4.140625, 12.419263], [1.663083, 0.262926, 12.401075], [3.68814, -1.246159, 12.620442], [8.106788, 4.56492, 12.406499], [4.406053, 5.902705, 10.716563], [6.335863, 4.428849, 10.722678], [3.382139, 0.480953, 10.697693], [5.322378, -1.000658, 10.713717], [4.853582, 2.472747, 10.647014], [3.628809, -1.235485, 8.953885], [8.048534, 4.667331, 8.961263], [5.113481, 0.725874, 8.957915], [4.617883, 4.198668, 8.955556], [1.675756, 0.252523, 8.961994], [5.34435, -0.988651, 7.210321], [7.325334, -2.451005, 7.268445], [4.392541, 5.910076, 7.200559], [6.336793, 4.451042, 7.196696], [3.395796, 0.472779, 7.215125], [4.576297, 4.144322, 5.510352], [1.63201, 0.279902, 5.530458], [3.668116, -1.22278, 5.319437], [8.116102, 4.630818, 5.534909], [5.144223, 0.791864, 5.549692]]}, "relaxed_by_dft_angstrom": {"symbols": ["Ni", "Ni", "Ni", "Ni", "Ni", "Ni", "Ni", "Ni", "Ni", "Ni", "Ni", "Ni", "Ni", "Ni", "Ni", "Ni", "Ni", "Ni", "Ni", "Ni", "Ni", "Ni", "Ni", "Ni", "Ni", "Ni", "Ru", "Ni", "Ni", "Ni", "Ni", "Ni", "Ni", "Ni", "Ni", "Ni", "Ni", "Ni", "Ni", "Ni", "Ni", "Ni", "Ni", "Ni", "Ni", "Ni", "Ni", "Ni", "Ni", "Ni", "Ni", "Ni", "Ni", "Ni", "Ni", "Ni", "Ni", "Ni", "Ni", "Ni", "Ni", "Ni", "Ni", "Ni", "Ni", "Ni", "Ni", "Ni", "Ni", "Ni", "Ni", "Ni", "Ni", "Ni", "Ni", "Ni", "Ni", "Ni", "Ni", "Ni", "Ni", "Ni", "Ni", "Ni", "Ni", "Ni", "Ni", "Ni", "Ni", "Ni", "Ni", "Ni", "Ni", "Ni", "Ni", "Ni", "Ni", "Ni", "Ni", "Ni"], "cell": [[7.378801, -2.4596, 0.0], [2.4596, 7.378801, 0.0], [0.0, 0.0, 17.910358]], "positions": [[7.496408, 2.527454, 14.465979], [2.467066, 2.505683, 14.526307], [2.536881, 4.894406, 14.491179], [4.949743, 2.489246, 14.279358], [7.470234, 0.094874, 14.595438], [8.690658, 3.73405, 16.180947], [3.770515, 3.711655, 16.182805], [6.196254, 1.305531, 16.183941], [1.296526, 1.244627, 16.198351], [8.686591, 1.294846, 16.256145], [7.447419, -2.425565, 0.024128], [7.430971, 0.035737, 0.019979], [7.428495, 2.512798, 0.024602], [2.532575, 2.484331, 0.024665], [2.542097, 4.973136, 0.030575], [1.274149, 1.252797, 1.772319], [8.668098, 1.275958, 1.713012], [8.68444, 3.734712, 1.777661], [3.764027, 3.708862, 1.768396], [6.199249, 1.282549, 1.781192], [2.457847, 2.504004, 3.429379], [2.533836, 4.88756, 3.454768], [7.412561, -2.436626, 3.65964], [7.443714, 0.085078, 3.442401], [7.493986, 2.510677, 3.472272], [2.703756, 5.706199, 12.38226], [6.988004, -0.765118, 12.503853], [6.521062, 2.696054, 12.398381], [8.588921, 1.265173, 12.624723], [3.154748, 2.189397, 12.397226], [6.831244, 0.992623, 10.703293], [1.401039, 1.988804, 10.737669], [8.310586, 2.91491, 10.697395], [2.880758, 3.92872, 10.711572], [7.3151, -2.472939, 10.655649], [8.545094, 1.216091, 8.960869], [3.124661, 2.210167, 8.949376], [2.657269, 5.63094, 8.951667], [7.070674, -0.727749, 8.96162], [6.592148, 2.714792, 8.948585], [2.875941, 3.922637, 7.203739], [4.862704, 2.465481, 7.263471], [6.852102, 0.984844, 7.205196], [1.410001, 1.980121, 7.199078], [8.312889, 2.928224, 7.217329], [7.024729, -0.776914, 5.50429], [6.54743, 2.732627, 5.532515], [8.581935, 1.232736, 5.319775], [3.186857, 2.163394, 5.535139], [2.674907, 5.710458, 5.5502], [2.603329, 0.056464, 14.467315], [7.398515, 4.983859, 14.515901], [5.024377, -0.013375, 14.486308], [7.441473, -2.462924, 14.324774], [4.989672, 5.007937, 14.492276], [3.770931, 1.277884, 16.177013], [6.22417, -1.207361, 16.203577], [3.753411, 6.193355, 16.17464], [6.200103, 3.724125, 16.169505], [3.754606, -1.17718, 16.231213], [4.983746, 2.501926, 0.024082], [4.975458, 4.950798, 0.023382], [2.516008, 0.04311, 0.025976], [7.446963, 4.942628, 0.020131], [4.992583, 0.052016, 0.02204], [6.193761, 3.712118, 1.776512], [3.750162, -1.184989, 1.71585], [3.765869, 1.274762, 1.777475], [6.222218, -1.210322, 1.763634], [3.741664, 6.201862, 1.78565], [7.379375, 4.963685, 3.429649], [4.996088, -0.03254, 3.454179], [4.951423, 2.481352, 3.66124], [4.985415, 5.005804, 3.445783], [2.577921, 0.052952, 3.473162], [5.060775, 0.808209, 12.359302], [4.572964, 4.138385, 12.423074], [1.660871, 0.241445, 12.394653], [3.687069, -1.250352, 12.617011], [8.094753, 4.539747, 12.404033], [4.399311, 5.896521, 10.709869], [6.329401, 4.423552, 10.721769], [3.37524, 0.476046, 10.694182], [5.308482, -1.009122, 10.708681], [4.846474, 2.466539, 10.64577], [3.617082, -1.238538, 8.948456], [8.042269, 4.666947, 8.960303], [5.110312, 0.718687, 8.957691], [4.613746, 4.193789, 8.953829], [1.668483, 0.250804, 8.960491], [5.33811, -0.991911, 7.208025], [7.315996, -2.452347, 7.267759], [4.385971, 5.906689, 7.199451], [6.3318, 4.445907, 7.194738], [3.391997, 0.468936, 7.215912], [4.565395, 4.141968, 5.504969], [1.625306, 0.273809, 5.530306], [3.664485, -1.225252, 5.32108], [8.108054, 4.62255, 5.534457], [5.136205, 0.790814, 5.550365]]}}], "run_times": ["r²SCAN equation of state in the DFT code (1 atoms): 30 s on 16 vCPUs (AMD EPYC).", "vibrations with the learned potential PET-OMat (108 atoms): 71 s on 16 vCPUs (AMD EPYC).", "search for sites, and vibrations, with the learned potential PET-OMat, 4 runs (88 to 108 atoms): 112 to 223 s each on 16 vCPUs (AMD EPYC, Intel Xeon).", "r²SCAN relaxation, 4 runs (100 to 108 atoms): 260 to 798 s each on 16 vCPUs (AMD EPYC).", "search for the boundary's structure with the learned potential PET-OMat, 3 runs (88 to 100 atoms): 43 to 80 s each on 16 vCPUs (AMD EPYC, Intel Xeon).", "r²SCAN relaxation, 10 runs (88 to 100 atoms): 182 to 3,029 s each on 60 vCPUs (AMD EPYC)."]}